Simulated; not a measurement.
{"series": "The resistance that N adds to conductors' grain boundaries", "what_changes": "the conductor and its boundary, and with them the coverage, which is the calculated one nearest 3 guests per nm²", "about": "These values are gathered from the members' own records, and the series may have further members that aren't given here. A pair of members is compared in the methods that have both. The methods disagree on it if two put it in opposite orders, each by more than any stated margin, and it's otherwise too close to tell if one is within that margin. Signs are counted likewise. A percentage is null where the mean size is within the margin. Agreement between methods doesn't show that they're right.", "quantities": [{"quantity": "the added specific resistance, in fΩ m²", "methods_and_checks": [{"for": ["N at the Σ11 (113)[1-10] symmetric tilt boundary of Cu (fcc), 3.14 per nm²", "N at the Σ11 (332)[1-10] symmetric tilt boundary of Cu (fcc), 3.34 per nm²", "N at the Σ13 (320)[001] symmetric tilt boundary of Cu (fcc), 4.34 per nm²", "N at the Σ13 (431)[-111] symmetric tilt boundary of Cu (fcc), 3.07 per nm²", "N at the Σ13 (510)[001] symmetric tilt boundary of Cu (fcc), 3.07 per nm²", "N at the Σ17 (410)[001] symmetric tilt boundary of Cu (fcc), 3.79 per nm²", "N at the Σ19 (331)[1-10] symmetric tilt boundary of Cu (fcc), 3.59 per nm²", "N at the Σ27 (115)[1-10] symmetric tilt boundary of Cu (fcc), 3.01 per nm²", "N at the Σ3 (111)[1-10] symmetric tilt boundary of Cu (fcc), 3.01 per nm²", "N at the Σ3 (112)[1-10] symmetric tilt boundary of Cu (fcc), 3.19 per nm²", "N at the Σ5 (001) twist boundary of Cu (fcc), 3.13 per nm²", "N at the Σ5 (210)[001] symmetric tilt boundary of Cu (fcc), 3.5 per nm²", "N at the Σ5 (310)[001] symmetric tilt boundary of Cu (fcc), 2.47 per nm²", "N at the Σ7 (111) twist boundary of Cu (fcc), 2.58 per nm²", "N at the Σ7 (321)[-111] symmetric tilt boundary of Cu (fcc), 4.18 per nm²", "N at the Σ9 (111)/(-1-15)[1-10] asymmetric tilt boundary of Cu (fcc), 3.01 per nm²", "N at the Σ9 (114)[1-10] symmetric tilt boundary of Cu (fcc), 3.69 per nm²", "N at the Σ9 (221)[1-10] symmetric tilt boundary of Cu (fcc), 2.61 per nm²", "N as an interstitial at the (011) twin boundary of NiSi (MnP type), 1.51 per nm²", "N as an interstitial at the (011) twin boundary of TiSi2 (C54), 3.53 per nm²", "N as an interstitial at the (101) twin boundary of NiSi (MnP type), 0.99 per nm²", "N as an interstitial at the (101) twin boundary of TiSi2 (C54), 2.49 per nm²", "N as an interstitial at the (101)[010] symmetric tilt boundary of CuAl2 (θ phase), 4.34 per nm²", "N as an interstitial at the (110) twin boundary of NiSi (MnP type), 1.47 per nm²", "N as an interstitial at the (111) twin boundary of NiSi (MnP type), 2.63 per nm²", "N as an interstitial at the (112)[1-10] symmetric tilt boundary of CuAl2 (θ phase), 1.21 per nm²", "N as an interstitial at the (112)[1-10] symmetric tilt boundary of MoSi2 (C11b), 2.44 per nm²", "N as an interstitial at the (113) twin boundary of TiSi2 (C54), 2.79 per nm²", "N as an interstitial at the (131) twin boundary of TiSi2 (C54), 2.74 per nm²", "N as an interstitial at the (211) twin boundary of CuAl2 (θ phase), 2.71 per nm²", "N as an interstitial at the Σ11 (113)[1-10] symmetric tilt boundary of Al3Sc (L12), 1.81 per nm²", "N as an interstitial at the Σ3 (111)[1-10] symmetric tilt boundary of NiAl (CsCl type), 3.52 per nm²", "N as an interstitial at the Σ3 (111)[1-10] symmetric tilt boundary of RuAl (CsCl type), 3.24 per nm²", "N as an interstitial at the Σ3 (112)[1-10] symmetric tilt boundary of Al3Sc (L12), 1.22 per nm²", "N as an interstitial at the Σ3 (112)[1-10] symmetric tilt boundary of NiAl (CsCl type), 2.49 per nm²", "N as an interstitial at the Σ3 (112)[1-10] symmetric tilt boundary of RuAl (CsCl type), 2.29 per nm²", "N as an interstitial at the Σ5 (210)[001] symmetric tilt boundary of Al3Sc (L12), 2.68 per nm²", "N as an interstitial at the Σ5 (210)[001] symmetric tilt boundary of NiAl (CsCl type), 2.73 per nm²", "N as an interstitial at the Σ5 (210)[001] symmetric tilt boundary of RuAl (CsCl type), 2.51 per nm²", "N as an interstitial at the Σ5 (310)[001] symmetric tilt boundary of Al3Sc (L12), 1.89 per nm²", "N as an interstitial at the Σ5 (310)[001] symmetric tilt boundary of CuAl2 (θ phase), 2.2 per nm²", "N as an interstitial at the Σ5 (310)[001] symmetric tilt boundary of NiAl (CsCl type), 3.86 per nm²", "N as an interstitial at the Σ5 (310)[001] symmetric tilt boundary of RuAl (CsCl type), 3.55 per nm²", "N as an interstitial at the Σ7 (321)[-111] symmetric tilt boundary of NiAl (CsCl type), 3.26 per nm²", "N as an interstitial at the Σ7 (321)[-111] symmetric tilt boundary of RuAl (CsCl type), 3.0 per nm²", "N as an interstitial at the Σ9 (221)[1-10] symmetric tilt boundary of NiAl (CsCl type), 4.06 per nm²", "N as an interstitial at the Σ9 (221)[1-10] symmetric tilt boundary of RuAl (CsCl type), 3.75 per nm²", "N at the (10-11)[1-210] symmetric tilt boundary of Ru (hcp), 2.53 per nm²", "N at the (10-12)[1-210] symmetric tilt boundary of Ru (hcp), 2.92 per nm²", "N at the (10-13)[1-210] symmetric tilt boundary of Ru (hcp), 2.25 per nm²", "N at the (11-21)[1-100] symmetric tilt boundary of Ru (hcp), 2.39 per nm²", "N at the (11-22)[1-100] symmetric tilt boundary of Ru (hcp), 4.23 per nm²", "N at the (11-23)[1-100] symmetric tilt boundary of Ru (hcp), 3.63 per nm²", "N at the (11-24)[1-100] symmetric tilt boundary of Ru (hcp), 3.1 per nm²", "N at the (20-21)[1-210] symmetric tilt boundary of Ru (hcp), 4.18 per nm²", "N at the (21-31) twin boundary of Ru (hcp), 3.21 per nm²", "N at the Σ11 (113)[1-10] symmetric tilt boundary of Mo (bcc), 3.04 per nm²", "N at the Σ11 (113)[1-10] symmetric tilt boundary of Rh (fcc), 2.78 per nm²", "N at the Σ11 (332)[1-10] symmetric tilt boundary of Mo (bcc), 4.3 per nm²", "N at the Σ13 (431)[-111] symmetric tilt boundary of Mo (bcc), 3.95 per nm²", "N at the Σ13 (510)[001] symmetric tilt boundary of Mo (bcc), 3.95 per nm²", "N at the Σ17 (530)[001] symmetric tilt boundary of Mo (bcc), 3.46 per nm²", "N at the Σ19 (116)[1-10] symmetric tilt boundary of Mo (bcc), 3.27 per nm²", "N at the Σ3 (110) twist boundary of Mo (bcc), 2.37 per nm²", "N at the Σ3 (111)[1-10] symmetric tilt boundary of Mo (bcc), 2.91 per nm²", "N at the Σ3 (111)[1-10] symmetric tilt boundary of Rh (fcc), 3.2 per nm²", "N at the Σ3 (112)[1-10] symmetric tilt boundary of Mo (bcc), 2.74 per nm²", "N at the Σ3 (112)[1-10] symmetric tilt boundary of Rh (fcc), 2.83 per nm²", "N at the Σ5 (001) twist boundary of Mo (bcc), 2.01 per nm²", "N at the Σ5 (001) twist boundary of Rh (fcc), 2.77 per nm²", "N at the Σ5 (210)[001] symmetric tilt boundary of Mo (bcc), 1.13 per nm²", "N at the Σ5 (210)[001] symmetric tilt boundary of Rh (fcc), 3.1 per nm²", "N at the Σ5 (310)[001] symmetric tilt boundary of Mo (bcc), 3.19 per nm²", "N at the Σ5 (310)[001] symmetric tilt boundary of Rh (fcc), 4.38 per nm²", "N at the Σ7 (0001) twist boundary of Ru (hcp), 2.26 per nm²", "N at the Σ7 (21-30)[0001] symmetric tilt boundary of Ru (hcp), 3.28 per nm²", "N at the Σ7 (321)[-111] symmetric tilt boundary of Mo (bcc), 2.69 per nm²", "N at the Σ7 (321)[-111] symmetric tilt boundary of Rh (fcc), 3.7 per nm²", "N at the Σ9 (114)[1-10] symmetric tilt boundary of Mo (bcc), 2.37 per nm²", "N at the Σ9 (114)[1-10] symmetric tilt boundary of Rh (fcc), 3.26 per nm²", "N at the Σ9 (221)[1-10] symmetric tilt boundary of Mo (bcc), 3.36 per nm²", "N at the Σ9 (221)[1-10] symmetric tilt boundary of Rh (fcc), 2.31 per nm²"], "about": "Landauer transmission from plane-wave DFT, in r²SCAN, PBEsol and LAK (the meta-GGA of Lebeda, Aschebrock and Kümmel), across one flat, ordered boundary that r²SCAN relaxed from potentials' proposals. The resistance leaves out the perfect crystals' ballistic one. We found no usable measurement of what a known amount of an impurity adds to a boundary's resistance. On elemental metals' clean boundaries this method missed its lab check, as in earlier studies, since real polycrystals resisted up to several times as much. The guests are an ordered array, relaxed from the lowest site that a dilute search found."}, {"for": ["N at the Σ11 (113)[1-10] symmetric tilt boundary of Ir (fcc), 2.72 per nm²", "N at the Σ13 (510)[001] symmetric tilt boundary of W (bcc), 3.91 per nm²", "N at the Σ17 (530)[001] symmetric tilt boundary of W (bcc), 3.42 per nm²", "N at the Σ19 (116)[1-10] symmetric tilt boundary of W (bcc), 3.23 per nm²", "N at the Σ3 (110) twist boundary of W (bcc), 2.35 per nm²", "N at the Σ3 (111)[1-10] symmetric tilt boundary of Ir (fcc), 3.12 per nm²", "N at the Σ3 (111)[1-10] symmetric tilt boundary of W (bcc), 2.87 per nm²", "N at the Σ3 (112)[1-10] symmetric tilt boundary of Ir (fcc), 2.76 per nm²", "N at the Σ3 (112)[1-10] symmetric tilt boundary of W (bcc), 2.71 per nm²", "N at the Σ5 (001) twist boundary of Ir (fcc), 2.71 per nm²", "N at the Σ5 (210)[001] symmetric tilt boundary of Ir (fcc), 3.03 per nm²", "N at the Σ5 (210)[001] symmetric tilt boundary of W (bcc), 1.11 per nm²", "N at the Σ5 (310)[001] symmetric tilt boundary of Ir (fcc), 4.28 per nm²", "N at the Σ5 (310)[001] symmetric tilt boundary of W (bcc), 3.15 per nm²", "N at the Σ7 (321)[-111] symmetric tilt boundary of Ir (fcc), 3.62 per nm²", "N at the Σ7 (321)[-111] symmetric tilt boundary of W (bcc), 2.66 per nm²", "N at the Σ9 (114)[1-10] symmetric tilt boundary of Ir (fcc), 3.19 per nm²", "N at the Σ9 (114)[1-10] symmetric tilt boundary of W (bcc), 2.35 per nm²", "N at the Σ9 (221)[1-10] symmetric tilt boundary of Ir (fcc), 2.25 per nm²"], "about": "Landauer transmission from plane-wave DFT, in r²SCAN, PBEsol, LAK (the meta-GGA of Lebeda, Aschebrock and Kümmel) and PBEsol+SOC (with spin–orbit coupling), across one flat, ordered boundary that r²SCAN relaxed from potentials' proposals. The resistance leaves out the perfect crystals' ballistic one. We found no usable measurement of what a known amount of an impurity adds to a boundary's resistance. On elemental metals' clean boundaries this method missed its lab check, as in earlier studies, since real polycrystals resisted up to several times as much. The guests are an ordered array, relaxed from the lowest site that a dilute search found."}], "members": [{"member": "N at the Σ11 (113)[1-10] symmetric tilt boundary of Cu (fcc), 3.14 per nm²", "note": "The clean boundary has 0.065 fΩ m² in r²SCAN. In r²SCAN and PBEsol and LAK this cell or the clean one lacks the second, refined self-consistent run, so their difference is less sure.", "r²SCAN": 0.386, "PBEsol": 0.385, "LAK": 0.384}, {"member": "N at the Σ11 (332)[1-10] symmetric tilt boundary of Cu (fcc), 3.34 per nm²", "note": "The clean boundary has 0.183 fΩ m² in r²SCAN. In r²SCAN and PBEsol and LAK this cell or the clean one lacks the second, refined self-consistent run, so their difference is less sure.", "r²SCAN": 0.295, "PBEsol": 0.288, "LAK": 0.299}, {"member": "N at the Σ13 (320)[001] symmetric tilt boundary of Cu (fcc), 4.34 per nm²", "note": "The clean boundary has 0.117 fΩ m² in r²SCAN. In r²SCAN and PBEsol and LAK this cell or the clean one lacks the second, refined self-consistent run, so their difference is less sure.", "r²SCAN": 0.634, "PBEsol": 0.61, "LAK": 0.657}, {"member": "N at the Σ13 (431)[-111] symmetric tilt boundary of Cu (fcc), 3.07 per nm²", "note": "The clean boundary has 0.141 fΩ m² in r²SCAN. From its start at the searched site the grains slid by 0.6 Å, and neighbours' distances changed by up to 0.4 Å. So the boundary has changed its form, and the added resistance includes that. In r²SCAN and PBEsol and LAK this cell or the clean one lacks the second, refined self-consistent run, so their difference is less sure.", "r²SCAN": 0.437, "PBEsol": 0.433, "LAK": 0.438}, {"member": "N at the Σ13 (510)[001] symmetric tilt boundary of Cu (fcc), 3.07 per nm²", "note": "The clean boundary has 0.112 fΩ m² in r²SCAN. In r²SCAN and PBEsol and LAK this cell or the clean one lacks the second, refined self-consistent run, so their difference is less sure.", "r²SCAN": 0.408, "PBEsol": 0.399, "LAK": 0.416}, {"member": "N at the Σ17 (410)[001] symmetric tilt boundary of Cu (fcc), 3.79 per nm²", "note": "The clean boundary has 0.129 fΩ m² in r²SCAN. In r²SCAN and PBEsol and LAK this cell or the clean one lacks the second, refined self-consistent run, so their difference is less sure.", "r²SCAN": 0.523, "PBEsol": 0.504, "LAK": 0.537}, {"member": "N at the Σ19 (331)[1-10] symmetric tilt boundary of Cu (fcc), 3.59 per nm²", "note": "The clean boundary has 0.255 fΩ m² in r²SCAN. In r²SCAN and PBEsol and LAK this cell or the clean one lacks the second, refined self-consistent run, so their difference is less sure.", "r²SCAN": 0.277, "PBEsol": 0.265, "LAK": 0.283}, {"member": "N at the Σ27 (115)[1-10] symmetric tilt boundary of Cu (fcc), 3.01 per nm²", "note": "The clean boundary has 0.122 fΩ m² in r²SCAN. The bicrystal in which it was searched was distorted even in its grains' middles, so thicker grains may have another form. In r²SCAN and PBEsol and LAK this cell or the clean one lacks the second, refined self-consistent run, so their difference is less sure.", "r²SCAN": 0.259, "PBEsol": 0.26, "LAK": 0.261}, {"member": "N at the Σ3 (111)[1-10] symmetric tilt boundary of Cu (fcc), 3.01 per nm²", "note": "The clean boundary has 0.0251 fΩ m² in r²SCAN. In r²SCAN and PBEsol and LAK this cell or the clean one lacks the second, refined self-consistent run, so their difference is less sure.", "r²SCAN": 0.506, "PBEsol": 0.495, "LAK": 0.518}, {"member": "N at the Σ3 (112)[1-10] symmetric tilt boundary of Cu (fcc), 3.19 per nm²", "note": "The clean boundary has 0.105 fΩ m² in r²SCAN. In r²SCAN and PBEsol and LAK this cell or the clean one lacks the second, refined self-consistent run, so their difference is less sure.", "r²SCAN": 0.518, "PBEsol": 0.504, "LAK": 0.53}, {"member": "N at the Σ5 (001) twist boundary of Cu (fcc), 3.13 per nm²", "note": "The clean boundary has 0.158 fΩ m² in r²SCAN. In r²SCAN and PBEsol and LAK this cell or the clean one lacks the second, refined self-consistent run, so their difference is less sure.", "r²SCAN": 0.449, "PBEsol": 0.433, "LAK": 0.462}, {"member": "N at the Σ5 (210)[001] symmetric tilt boundary of Cu (fcc), 3.5 per nm²", "note": "The clean boundary has 0.142 fΩ m² in r²SCAN. From its start at the searched site the grains slid by 0.0 Å, and neighbours' distances changed by up to 0.7 Å. So the boundary has changed its form, and the added resistance includes that.", "r²SCAN": 0.546, "PBEsol": 0.529, "LAK": 0.562}, {"member": "N at the Σ5 (310)[001] symmetric tilt boundary of Cu (fcc), 2.47 per nm²", "note": "The clean boundary has 0.153 fΩ m² in r²SCAN. In r²SCAN and PBEsol and LAK this cell or the clean one lacks the second, refined self-consistent run, so their difference is less sure.", "r²SCAN": 0.398, "PBEsol": 0.387, "LAK": 0.404}, {"member": "N at the Σ7 (111) twist boundary of Cu (fcc), 2.58 per nm²", "note": "The clean boundary has 0.104 fΩ m² in r²SCAN. In r²SCAN and PBEsol and LAK this cell or the clean one lacks the second, refined self-consistent run, so their difference is less sure.", "r²SCAN": 0.418, "PBEsol": 0.411, "LAK": 0.429}, {"member": "N at the Σ7 (321)[-111] symmetric tilt boundary of Cu (fcc), 4.18 per nm²", "note": "The clean boundary has 0.157 fΩ m² in r²SCAN. In r²SCAN and PBEsol and LAK this cell or the clean one lacks the second, refined self-consistent run, so their difference is less sure.", "r²SCAN": 0.718, "PBEsol": 0.689, "LAK": 0.738}, {"member": "N at the Σ9 (111)/(-1-15)[1-10] asymmetric tilt boundary of Cu (fcc), 3.01 per nm²", "note": "The clean boundary has 0.143 fΩ m² in r²SCAN. A lower candidate was set aside, since its grains had distorted to their middles or its relaxation hadn't ended. In r²SCAN and PBEsol and LAK this cell or the clean one lacks the second, refined self-consistent run, so their difference is less sure.", "r²SCAN": 0.242, "PBEsol": 0.237, "LAK": 0.245}, {"member": "N at the Σ9 (114)[1-10] symmetric tilt boundary of Cu (fcc), 3.69 per nm²", "note": "The clean boundary has 0.118 fΩ m² in r²SCAN. Few or none of the search's random starts led straight to this form, so a lower one may well exist. In r²SCAN and PBEsol and LAK this cell or the clean one lacks the second, refined self-consistent run, so their difference is less sure.", "r²SCAN": 0.312, "PBEsol": 0.31, "LAK": 0.313}, {"member": "N at the Σ9 (221)[1-10] symmetric tilt boundary of Cu (fcc), 2.61 per nm²", "note": "The clean boundary has 0.248 fΩ m² in r²SCAN.", "r²SCAN": 0.371, "PBEsol": 0.36, "LAK": 0.378}, {"member": "N as an interstitial at the (011) twin boundary of NiSi (MnP type), 1.51 per nm²", "note": "The clean boundary has 1.84 fΩ m² in r²SCAN. In r²SCAN and PBEsol and LAK this cell or the clean one lacks the second, refined self-consistent run, so their difference is less sure.", "r²SCAN": 0.48, "PBEsol": 0.45, "LAK": 0.51}, {"member": "N as an interstitial at the (011) twin boundary of TiSi2 (C54), 3.53 per nm²", "note": "The clean boundary has 0.823 fΩ m² in r²SCAN.", "r²SCAN": 0.783, "PBEsol": 0.78, "LAK": 0.811}, {"member": "N as an interstitial at the (101) twin boundary of NiSi (MnP type), 0.99 per nm²", "note": "The clean boundary has 1.68 fΩ m² in r²SCAN. Few or none of the search's random starts led straight to this form, so a lower one may well exist. In r²SCAN and PBEsol and LAK this cell or the clean one lacks the second, refined self-consistent run, so their difference is less sure.", "r²SCAN": 0.7, "PBEsol": 0.67, "LAK": 0.75}, {"member": "N as an interstitial at the (101) twin boundary of TiSi2 (C54), 2.49 per nm²", "note": "The clean boundary has 0.982 fΩ m² in r²SCAN. In r²SCAN and PBEsol and LAK this cell or the clean one lacks the second, refined self-consistent run, so their difference is less sure.", "r²SCAN": 0.442, "PBEsol": 0.483, "LAK": 0.424}, {"member": "N as an interstitial at the (101)[010] symmetric tilt boundary of CuAl2 (θ phase), 4.34 per nm²", "note": "The clean boundary has 0.669 fΩ m² in r²SCAN. In r²SCAN and PBEsol and LAK this cell or the clean one lacks the second, refined self-consistent run, so their difference is less sure.", "r²SCAN": 0.276, "PBEsol": 0.221, "LAK": 0.296}, {"member": "N as an interstitial at the (110) twin boundary of NiSi (MnP type), 1.47 per nm²", "note": "The clean boundary has 1.17 fΩ m² in r²SCAN. Its lowest form touches its own image in this narrow cell, or nearly. In r²SCAN and PBEsol and LAK this cell or the clean one lacks the second, refined self-consistent run, so their difference is less sure.", "r²SCAN": 0.6, "PBEsol": 0.58, "LAK": 0.61}, {"member": "N as an interstitial at the (111) twin boundary of NiSi (MnP type), 2.63 per nm²", "note": "The clean boundary has 1.55 fΩ m² in r²SCAN. The methods differ by more than twofold on what the guest adds, so its size is unsettled. In r²SCAN and PBEsol and LAK this cell or the clean one lacks the second, refined self-consistent run, so their difference is less sure.", "r²SCAN": -0.12, "PBEsol": -0.07, "LAK": -0.18}, {"member": "N as an interstitial at the (112)[1-10] symmetric tilt boundary of CuAl2 (θ phase), 1.21 per nm²", "note": "The clean boundary has 0.588 fΩ m² in r²SCAN. Its disturbed atoms lie in separate layers, or spread over more than 9 Å, so it may include a fault beside the named boundary, and its values are those of the whole. Few or none of the search's random starts led straight to this form, so a lower one may well exist. In r²SCAN and PBEsol and LAK this cell or the clean one lacks the second, refined self-consistent run, so their difference is less sure.", "r²SCAN": 0.153, "PBEsol": 0.142, "LAK": 0.162}, {"member": "N as an interstitial at the (112)[1-10] symmetric tilt boundary of MoSi2 (C11b), 2.44 per nm²", "note": "The clean boundary has 14.8 fΩ m² in r²SCAN. In r²SCAN and PBEsol and LAK this cell or the clean one lacks the second, refined self-consistent run, so their difference is less sure. That matters more in this crystal. In the transmission's longer slab r²SCAN leaves a force of 0.11 eV/Å on a relaxed atom. In r²SCAN, PBEsol and LAK: a crystal has few channels. ", "r²SCAN": 13.8, "PBEsol": 13.9, "LAK": 13.7}, {"member": "N as an interstitial at the (113) twin boundary of TiSi2 (C54), 2.79 per nm²", "note": "The clean boundary has 1.67 fΩ m² in r²SCAN. In r²SCAN and PBEsol and LAK this cell or the clean one lacks the second, refined self-consistent run, so their difference is less sure.", "r²SCAN": 0.3, "PBEsol": 0.27, "LAK": 0.3}, {"member": "N as an interstitial at the (131) twin boundary of TiSi2 (C54), 2.74 per nm²", "note": "The clean boundary has 1.94 fΩ m² in r²SCAN. In r²SCAN and PBEsol and LAK this cell or the clean one lacks the second, refined self-consistent run, so their difference is less sure.", "r²SCAN": 0.13, "PBEsol": 0.14, "LAK": 0.12}, {"member": "N as an interstitial at the (211) twin boundary of CuAl2 (θ phase), 2.71 per nm²", "note": "The clean boundary has 0.914 fΩ m² in r²SCAN. Its disturbed atoms lie in separate layers, or spread over more than 9 Å, so it may include a fault beside the named boundary, and its values are those of the whole. In r²SCAN and PBEsol and LAK this cell or the clean one lacks the second, refined self-consistent run, so their difference is less sure.", "r²SCAN": 0.117, "PBEsol": 0.112, "LAK": 0.118}, {"member": "N as an interstitial at the Σ11 (113)[1-10] symmetric tilt boundary of Al3Sc (L12), 1.81 per nm²", "note": "The clean boundary has 1.74 fΩ m² in r²SCAN. In r²SCAN and PBEsol and LAK this cell or the clean one lacks the second, refined self-consistent run, so their difference is less sure.", "r²SCAN": -0.02, "PBEsol": 0.0, "LAK": -0.03}, {"member": "N as an interstitial at the Σ3 (111)[1-10] symmetric tilt boundary of NiAl (CsCl type), 3.52 per nm²", "note": "The clean boundary has 0.7 fΩ m² in r²SCAN. In r²SCAN and PBEsol and LAK this cell or the clean one lacks the second, refined self-consistent run, so their difference is less sure.", "r²SCAN": 0.139, "PBEsol": 0.121, "LAK": 0.168}, {"member": "N as an interstitial at the Σ3 (111)[1-10] symmetric tilt boundary of RuAl (CsCl type), 3.24 per nm²", "note": "The clean boundary has 1.5 fΩ m² in r²SCAN. In r²SCAN the guest hardly binds to this boundary, if at all, so it wouldn't gather there. Its site lies 1.1 Å from the plane. The methods differ by more than twofold on what the guest adds, so its size is unsettled. In r²SCAN and PBEsol and LAK this cell or the clean one lacks the second, refined self-consistent run, so their difference is less sure.", "r²SCAN": -0.13, "PBEsol": -0.21, "LAK": -0.06}, {"member": "N as an interstitial at the Σ3 (112)[1-10] symmetric tilt boundary of Al3Sc (L12), 1.22 per nm²", "note": "The clean boundary has 1.78 fΩ m² in r²SCAN. In r²SCAN and PBEsol and LAK this cell or the clean one lacks the second, refined self-consistent run, so their difference is less sure. In the transmission's longer slab r²SCAN leaves a force of 0.11 eV/Å on a relaxed atom.", "r²SCAN": 0.19, "PBEsol": 0.19, "LAK": 0.21}, {"member": "N as an interstitial at the Σ3 (112)[1-10] symmetric tilt boundary of NiAl (CsCl type), 2.49 per nm²", "note": "The clean boundary has 0.29 fΩ m² in r²SCAN.", "r²SCAN": 0.403, "PBEsol": 0.404, "LAK": 0.401}, {"member": "N as an interstitial at the Σ3 (112)[1-10] symmetric tilt boundary of RuAl (CsCl type), 2.29 per nm²", "note": "The clean boundary has 0.655 fΩ m² in r²SCAN.", "r²SCAN": 0.288, "PBEsol": 0.281, "LAK": 0.295}, {"member": "N as an interstitial at the Σ5 (210)[001] symmetric tilt boundary of Al3Sc (L12), 2.68 per nm²", "note": "The clean boundary has 1.54 fΩ m² in r²SCAN. In r²SCAN and PBEsol and LAK this cell or the clean one lacks the second, refined self-consistent run, so their difference is less sure.", "r²SCAN": 0.22, "PBEsol": 0.22, "LAK": 0.23}, {"member": "N as an interstitial at the Σ5 (210)[001] symmetric tilt boundary of NiAl (CsCl type), 2.73 per nm²", "note": "The clean boundary has 0.817 fΩ m² in r²SCAN. In r²SCAN and PBEsol and LAK this cell or the clean one lacks the second, refined self-consistent run, so their difference is less sure.", "r²SCAN": 0.21, "PBEsol": 0.188, "LAK": 0.244}, {"member": "N as an interstitial at the Σ5 (210)[001] symmetric tilt boundary of RuAl (CsCl type), 2.51 per nm²", "note": "The clean boundary has 1.81 fΩ m² in r²SCAN. In r²SCAN and PBEsol and LAK this cell or the clean one lacks the second, refined self-consistent run, so their difference is less sure. In the transmission's longer slab r²SCAN leaves a force of 0.16 eV/Å on a relaxed atom.", "r²SCAN": 0.61, "PBEsol": 0.53, "LAK": 0.7}, {"member": "N as an interstitial at the Σ5 (310)[001] symmetric tilt boundary of Al3Sc (L12), 1.89 per nm²", "note": "The clean boundary has 1.79 fΩ m² in r²SCAN. In r²SCAN and PBEsol and LAK this cell or the clean one lacks the second, refined self-consistent run, so their difference is less sure.", "r²SCAN": 0.47, "PBEsol": 0.47, "LAK": 0.46}, {"member": "N as an interstitial at the Σ5 (310)[001] symmetric tilt boundary of CuAl2 (θ phase), 2.2 per nm²", "note": "The clean boundary has 0.502 fΩ m² in r²SCAN. Its disturbed atoms lie in separate layers, or spread over more than 9 Å, so it may include a fault beside the named boundary, and its values are those of the whole. In r²SCAN and PBEsol and LAK this cell or the clean one lacks the second, refined self-consistent run, so their difference is less sure.", "r²SCAN": 0.353, "PBEsol": 0.364, "LAK": 0.355}, {"member": "N as an interstitial at the Σ5 (310)[001] symmetric tilt boundary of NiAl (CsCl type), 3.86 per nm²", "note": "The clean boundary has 0.574 fΩ m² in r²SCAN. From its start at the searched site the grains slid by 0.7 Å, and neighbours' distances changed by up to 0.7 Å. So the boundary has changed its form, and the added resistance includes that.", "r²SCAN": 0.354, "PBEsol": 0.331, "LAK": 0.399}, {"member": "N as an interstitial at the Σ5 (310)[001] symmetric tilt boundary of RuAl (CsCl type), 3.55 per nm²", "note": "The clean boundary has 2.38 fΩ m² in r²SCAN. In the transmission's longer slab r²SCAN leaves a force of 0.11 eV/Å on a relaxed atom.", "r²SCAN": 0.71, "PBEsol": 0.5, "LAK": 0.95}, {"member": "N as an interstitial at the Σ7 (321)[-111] symmetric tilt boundary of NiAl (CsCl type), 3.26 per nm²", "note": "The clean boundary has 0.739 fΩ m² in r²SCAN. In r²SCAN and PBEsol and LAK this cell or the clean one lacks the second, refined self-consistent run, so their difference is less sure.", "r²SCAN": 0.504, "PBEsol": 0.486, "LAK": 0.524}, {"member": "N as an interstitial at the Σ7 (321)[-111] symmetric tilt boundary of RuAl (CsCl type), 3.0 per nm²", "note": "The clean boundary has 1.12 fΩ m² in r²SCAN. In r²SCAN and PBEsol and LAK this cell or the clean one lacks the second, refined self-consistent run, so their difference is less sure.", "r²SCAN": 0.16, "PBEsol": 0.17, "LAK": 0.14}, {"member": "N as an interstitial at the Σ9 (221)[1-10] symmetric tilt boundary of NiAl (CsCl type), 4.06 per nm²", "note": "The clean boundary has 1.11 fΩ m² in r²SCAN. Few or none of the search's random starts led straight to this form, so a lower one may well exist. In r²SCAN and PBEsol and LAK this cell or the clean one lacks the second, refined self-consistent run, so their difference is less sure.", "r²SCAN": 0.54, "PBEsol": 0.48, "LAK": 0.62}, {"member": "N as an interstitial at the Σ9 (221)[1-10] symmetric tilt boundary of RuAl (CsCl type), 3.75 per nm²", "note": "The clean boundary has 0.85 fΩ m² in r²SCAN. In r²SCAN and PBEsol and LAK this cell or the clean one lacks the second, refined self-consistent run, so their difference is less sure.", "r²SCAN": 0.486, "PBEsol": 0.481, "LAK": 0.486}, {"member": "N at the (10-11)[1-210] symmetric tilt boundary of Ru (hcp), 2.53 per nm²", "note": "The clean boundary has 0.284 fΩ m² in r²SCAN.", "r²SCAN": 0.179, "PBEsol": 0.179, "LAK": 0.181}, {"member": "N at the (10-12)[1-210] symmetric tilt boundary of Ru (hcp), 2.92 per nm²", "note": "The clean boundary has 0.544 fΩ m² in r²SCAN. In r²SCAN and PBEsol and LAK this cell or the clean one lacks the second, refined self-consistent run, so their difference is less sure. In the transmission's longer slab r²SCAN leaves a force of 0.13 eV/Å on a relaxed atom.", "r²SCAN": -0.018, "PBEsol": -0.016, "LAK": -0.022}, {"member": "N at the (10-13)[1-210] symmetric tilt boundary of Ru (hcp), 2.25 per nm²", "note": "The clean boundary has 0.318 fΩ m² in r²SCAN. In r²SCAN and PBEsol and LAK this cell or the clean one lacks the second, refined self-consistent run, so their difference is less sure. In the transmission's longer slab r²SCAN leaves a force of 0.15 eV/Å on a relaxed atom.", "r²SCAN": 0.072, "PBEsol": 0.069, "LAK": 0.076}, {"member": "N at the (11-21)[1-100] symmetric tilt boundary of Ru (hcp), 2.39 per nm²", "note": "The clean boundary has 0.396 fΩ m² in r²SCAN. In r²SCAN and PBEsol and LAK this cell or the clean one lacks the second, refined self-consistent run, so their difference is less sure.", "r²SCAN": 0.109, "PBEsol": 0.108, "LAK": 0.112}, {"member": "N at the (11-22)[1-100] symmetric tilt boundary of Ru (hcp), 4.23 per nm²", "note": "The clean boundary has 0.392 fΩ m² in r²SCAN. In r²SCAN and PBEsol and LAK this cell or the clean one lacks the second, refined self-consistent run, so their difference is less sure.", "r²SCAN": 0.15, "PBEsol": 0.152, "LAK": 0.148}, {"member": "N at the (11-23)[1-100] symmetric tilt boundary of Ru (hcp), 3.63 per nm²", "note": "The clean boundary has 0.649 fΩ m² in r²SCAN. In r²SCAN and PBEsol and LAK this cell or the clean one lacks the second, refined self-consistent run, so their difference is less sure. In the transmission's longer slab r²SCAN leaves a force of 0.14 eV/Å on a relaxed atom.", "r²SCAN": -0.017, "PBEsol": -0.015, "LAK": -0.02}, {"member": "N at the (11-24)[1-100] symmetric tilt boundary of Ru (hcp), 3.1 per nm²", "note": "The clean boundary has 0.743 fΩ m² in r²SCAN. In r²SCAN and PBEsol and LAK this cell or the clean one lacks the second, refined self-consistent run, so their difference is less sure. In the transmission's longer slab r²SCAN leaves a force of 0.19 eV/Å on a relaxed atom.", "r²SCAN": -0.14, "PBEsol": -0.142, "LAK": -0.137}, {"member": "N at the (20-21)[1-210] symmetric tilt boundary of Ru (hcp), 4.18 per nm²", "note": "The clean boundary has 0.466 fΩ m² in r²SCAN. In r²SCAN and PBEsol and LAK this cell or the clean one lacks the second, refined self-consistent run, so their difference is less sure. In the transmission's longer slab r²SCAN leaves a force of 0.15 eV/Å on a relaxed atom.", "r²SCAN": 0.068, "PBEsol": 0.061, "LAK": 0.074}, {"member": "N at the (21-31) twin boundary of Ru (hcp), 3.21 per nm²", "note": "The clean boundary has 0.767 fΩ m² in r²SCAN. In r²SCAN and PBEsol and LAK this cell or the clean one lacks the second, refined self-consistent run, so their difference is less sure.", "r²SCAN": 0.171, "PBEsol": 0.174, "LAK": 0.173}, {"member": "N at the Σ11 (113)[1-10] symmetric tilt boundary of Ir (fcc), 2.72 per nm²", "note": "The clean boundary has 0.284 fΩ m² in r²SCAN. In r²SCAN and PBEsol and LAK and PBEsol+SOC this cell or the clean one lacks the second, refined self-consistent run, so their difference is less sure.", "r²SCAN": 0.081, "PBEsol": 0.08, "LAK": 0.084, "PBEsol+SOC": 0.068}, {"member": "N at the Σ11 (113)[1-10] symmetric tilt boundary of Mo (bcc), 3.04 per nm²", "note": "The clean boundary has 0.858 fΩ m² in r²SCAN. In r²SCAN and PBEsol and LAK this cell or the clean one lacks the second, refined self-consistent run, so their difference is less sure. In the transmission's longer slab r²SCAN leaves a force of 0.17 eV/Å on a relaxed atom.", "r²SCAN": 0.074, "PBEsol": 0.067, "LAK": 0.09}, {"member": "N at the Σ11 (113)[1-10] symmetric tilt boundary of Rh (fcc), 2.78 per nm²", "note": "The clean boundary has 0.194 fΩ m² in r²SCAN. In r²SCAN and PBEsol and LAK this cell or the clean one lacks the second, refined self-consistent run, so their difference is less sure.", "r²SCAN": 0.081, "PBEsol": 0.076, "LAK": 0.085}, {"member": "N at the Σ11 (332)[1-10] symmetric tilt boundary of Mo (bcc), 4.3 per nm²", "note": "The clean boundary has 0.914 fΩ m² in r²SCAN. In r²SCAN and PBEsol and LAK this cell or the clean one lacks the second, refined self-consistent run, so their difference is less sure. In the transmission's longer slab r²SCAN leaves a force of 0.13 eV/Å on a relaxed atom.", "r²SCAN": 0.143, "PBEsol": 0.114, "LAK": 0.172}, {"member": "N at the Σ13 (431)[-111] symmetric tilt boundary of Mo (bcc), 3.95 per nm²", "note": "The clean boundary has 0.811 fΩ m² in r²SCAN. In r²SCAN and PBEsol and LAK this cell or the clean one lacks the second, refined self-consistent run, so their difference is less sure. In the transmission's longer slab r²SCAN leaves a force of 0.12 eV/Å on a relaxed atom.", "r²SCAN": 0.138, "PBEsol": 0.131, "LAK": 0.145}, {"member": "N at the Σ13 (510)[001] symmetric tilt boundary of Mo (bcc), 3.95 per nm²", "note": "The clean boundary has 0.588 fΩ m² in r²SCAN. In r²SCAN and PBEsol and LAK this cell or the clean one lacks the second, refined self-consistent run, so their difference is less sure.", "r²SCAN": 0.295, "PBEsol": 0.292, "LAK": 0.31}, {"member": "N at the Σ13 (510)[001] symmetric tilt boundary of W (bcc), 3.91 per nm²", "note": "The clean boundary has 0.788 fΩ m² in r²SCAN. From its start at the searched site the grains slid by 0.4 Å, and neighbours' distances changed by up to 0.2 Å. So the boundary has changed its form, and the added resistance includes that. In r²SCAN and PBEsol and LAK and PBEsol+SOC this cell or the clean one lacks the second, refined self-consistent run, so their difference is less sure.", "r²SCAN": 0.674, "PBEsol": 0.574, "LAK": 0.848, "PBEsol+SOC": 0.677}, {"member": "N at the Σ17 (530)[001] symmetric tilt boundary of Mo (bcc), 3.46 per nm²", "note": "The clean boundary has 0.86 fΩ m² in r²SCAN. In r²SCAN and PBEsol and LAK this cell or the clean one lacks the second, refined self-consistent run, so their difference is less sure.", "r²SCAN": 0.112, "PBEsol": 0.113, "LAK": 0.101}, {"member": "N at the Σ17 (530)[001] symmetric tilt boundary of W (bcc), 3.42 per nm²", "note": "The clean boundary has 1.55 fΩ m² in r²SCAN. From its start at the searched site the grains slid by 0.1 Å, and neighbours' distances changed by up to 0.7 Å. So the boundary has changed its form, and the added resistance includes that. The methods differ by more than twofold on what the guest adds, so its size is unsettled. In r²SCAN and PBEsol and LAK and PBEsol+SOC this cell or the clean one lacks the second, refined self-consistent run, so their difference is less sure. In the transmission's longer slab r²SCAN leaves a force of 0.12 eV/Å on a relaxed atom.", "r²SCAN": -0.02, "PBEsol": 0.01, "LAK": -0.1, "PBEsol+SOC": 0.03}, {"member": "N at the Σ19 (116)[1-10] symmetric tilt boundary of Mo (bcc), 3.27 per nm²", "note": "The clean boundary has 0.851 fΩ m² in r²SCAN. In r²SCAN and PBEsol and LAK this cell or the clean one lacks the second, refined self-consistent run, so their difference is less sure. An atom moved by 0.4 Å in the last relaxation, so this form differs from the bicrystal's.", "r²SCAN": 0.133, "PBEsol": 0.125, "LAK": 0.14}, {"member": "N at the Σ19 (116)[1-10] symmetric tilt boundary of W (bcc), 3.23 per nm²", "note": "The clean boundary has 1.3 fΩ m² in r²SCAN. The methods differ by more than twofold on what the guest adds, so its size is unsettled. In r²SCAN and PBEsol and LAK and PBEsol+SOC this cell or the clean one lacks the second, refined self-consistent run, so their difference is less sure. In the transmission's longer slab r²SCAN leaves a force of 0.10 eV/Å on a relaxed atom.", "r²SCAN": -0.12, "PBEsol": -0.08, "LAK": -0.23, "PBEsol+SOC": -0.19}, {"member": "N at the Σ3 (110) twist boundary of Mo (bcc), 2.37 per nm²", "note": "The clean boundary has 0.76 fΩ m² in r²SCAN. In r²SCAN and PBEsol and LAK this cell or the clean one lacks the second, refined self-consistent run, so their difference is less sure.", "r²SCAN": 0.162, "PBEsol": 0.133, "LAK": 0.192}, {"member": "N at the Σ3 (110) twist boundary of W (bcc), 2.35 per nm²", "note": "The clean boundary has 1.51 fΩ m² in r²SCAN. The methods differ by more than twofold on what the guest adds, so its size is unsettled. In r²SCAN and PBEsol and LAK and PBEsol+SOC this cell or the clean one lacks the second, refined self-consistent run, so their difference is less sure.", "r²SCAN": -0.04, "PBEsol": 0.03, "LAK": -0.46, "PBEsol+SOC": -0.08}, {"member": "N at the Σ3 (111)[1-10] symmetric tilt boundary of Ir (fcc), 3.12 per nm²", "note": "The clean boundary has 0.0979 fΩ m² in r²SCAN. In r²SCAN and PBEsol and LAK and PBEsol+SOC this cell or the clean one lacks the second, refined self-consistent run, so their difference is less sure.", "r²SCAN": 0.231, "PBEsol": 0.218, "LAK": 0.243, "PBEsol+SOC": 0.21}, {"member": "N at the Σ3 (111)[1-10] symmetric tilt boundary of Mo (bcc), 2.91 per nm²", "note": "The clean boundary has 0.784 fΩ m² in r²SCAN.", "r²SCAN": 0.016, "PBEsol": -0.001, "LAK": 0.041}, {"member": "N at the Σ3 (111)[1-10] symmetric tilt boundary of Rh (fcc), 3.2 per nm²", "note": "The clean boundary has 0.0736 fΩ m² in r²SCAN. In r²SCAN the guest hardly binds to this boundary, if at all, so it wouldn't gather there. Its site lies 3.3 Å from the plane, inside a grain. In r²SCAN and PBEsol and LAK this cell or the clean one lacks the second, refined self-consistent run, so their difference is less sure.", "r²SCAN": 0.119, "PBEsol": 0.118, "LAK": 0.124}, {"member": "N at the Σ3 (111)[1-10] symmetric tilt boundary of W (bcc), 2.87 per nm²", "note": "The clean boundary has 1.47 fΩ m² in r²SCAN. The methods differ by more than twofold on what the guest adds, so its size is unsettled. In r²SCAN and PBEsol and LAK and PBEsol+SOC this cell or the clean one lacks the second, refined self-consistent run, so their difference is less sure.", "r²SCAN": -0.19, "PBEsol": -0.22, "LAK": -0.2, "PBEsol+SOC": -0.06}, {"member": "N at the Σ3 (112)[1-10] symmetric tilt boundary of Ir (fcc), 2.76 per nm²", "note": "The clean boundary has 0.575 fΩ m² in r²SCAN. From its start at the searched site the grains slid by 0.4 Å, and neighbours' distances changed by up to 0.5 Å. So the boundary has changed its form, and the added resistance includes that. In r²SCAN and PBEsol and LAK and PBEsol+SOC this cell or the clean one lacks the second, refined self-consistent run, so their difference is less sure.", "r²SCAN": -0.039, "PBEsol": -0.041, "LAK": -0.036, "PBEsol+SOC": -0.039}, {"member": "N at the Σ3 (112)[1-10] symmetric tilt boundary of Mo (bcc), 2.74 per nm²", "note": "The clean boundary has 0.653 fΩ m² in r²SCAN. In the transmission's longer slab r²SCAN leaves a force of 0.13 eV/Å on a relaxed atom.", "r²SCAN": 0.147, "PBEsol": 0.12, "LAK": 0.178}, {"member": "N at the Σ3 (112)[1-10] symmetric tilt boundary of Rh (fcc), 2.83 per nm²", "note": "The clean boundary has 0.368 fΩ m² in r²SCAN. From its start at the searched site the grains slid by 0.5 Å, and neighbours' distances changed by up to 0.6 Å. So the boundary has changed its form, and the added resistance includes that. The methods differ by more than twofold on what the guest adds, so its size is unsettled. In r²SCAN and PBEsol and LAK this cell or the clean one lacks the second, refined self-consistent run, so their difference is less sure.", "r²SCAN": 0.029, "PBEsol": 0.013, "LAK": 0.047}, {"member": "N at the Σ3 (112)[1-10] symmetric tilt boundary of W (bcc), 2.71 per nm²", "note": "The clean boundary has 0.995 fΩ m² in r²SCAN. In r²SCAN and PBEsol and LAK and PBEsol+SOC this cell or the clean one lacks the second, refined self-consistent run, so their difference is less sure. In the transmission's longer slab r²SCAN leaves a force of 0.10 eV/Å on a relaxed atom.", "r²SCAN": 0.172, "PBEsol": 0.131, "LAK": 0.19, "PBEsol+SOC": 0.13}, {"member": "N at the Σ5 (001) twist boundary of Ir (fcc), 2.71 per nm²", "note": "The clean boundary has 0.604 fΩ m² in r²SCAN. In r²SCAN and PBEsol and LAK and PBEsol+SOC this cell or the clean one lacks the second, refined self-consistent run, so their difference is less sure.", "r²SCAN": -0.034, "PBEsol": -0.041, "LAK": -0.03, "PBEsol+SOC": -0.025}, {"member": "N at the Σ5 (001) twist boundary of Mo (bcc), 2.01 per nm²", "note": "The clean boundary has 1.12 fΩ m² in r²SCAN. In r²SCAN and PBEsol and LAK this cell or the clean one lacks the second, refined self-consistent run, so their difference is less sure. In the transmission's longer slab r²SCAN leaves a force of 0.11 eV/Å on a relaxed atom.", "r²SCAN": 0.22, "PBEsol": 0.18, "LAK": 0.26}, {"member": "N at the Σ5 (001) twist boundary of Rh (fcc), 2.77 per nm²", "note": "The clean boundary has 0.398 fΩ m² in r²SCAN. In r²SCAN and PBEsol and LAK this cell or the clean one lacks the second, refined self-consistent run, so their difference is less sure.", "r²SCAN": 0.01, "PBEsol": 0.0, "LAK": 0.019}, {"member": "N at the Σ5 (210)[001] symmetric tilt boundary of Ir (fcc), 3.03 per nm²", "note": "The clean boundary has 0.458 fΩ m² in r²SCAN. From its start at the searched site the grains slid by 0.6 Å, and neighbours' distances changed by up to 0.7 Å. So the boundary has changed its form, and the added resistance includes that. In PBEsol+SOC this cell or the clean one lacks the second, refined self-consistent run, so their difference is less sure.", "r²SCAN": 0.179, "PBEsol": 0.167, "LAK": 0.186, "PBEsol+SOC": 0.171}, {"member": "N at the Σ5 (210)[001] symmetric tilt boundary of Mo (bcc), 1.13 per nm²", "note": "The clean boundary has 0.946 fΩ m² in r²SCAN. In r²SCAN and PBEsol and LAK this cell or the clean one lacks the second, refined self-consistent run, so their difference is less sure.", "r²SCAN": 0.047, "PBEsol": 0.029, "LAK": 0.071}, {"member": "N at the Σ5 (210)[001] symmetric tilt boundary of Rh (fcc), 3.1 per nm²", "note": "The clean boundary has 0.309 fΩ m² in r²SCAN. In the transmission's longer slab r²SCAN leaves a force of 0.11 eV/Å on a relaxed atom.", "r²SCAN": 0.089, "PBEsol": 0.088, "LAK": 0.089}, {"member": "N at the Σ5 (210)[001] symmetric tilt boundary of W (bcc), 1.11 per nm²", "note": "The clean boundary has 1.42 fΩ m² in r²SCAN. The methods differ by more than twofold on what the guest adds, so its size is unsettled. In r²SCAN and PBEsol and LAK and PBEsol+SOC this cell or the clean one lacks the second, refined self-consistent run, so their difference is less sure. In the transmission's longer slab r²SCAN leaves a force of 0.14 eV/Å on a relaxed atom.", "r²SCAN": -0.03, "PBEsol": -0.04, "LAK": 0.07, "PBEsol+SOC": -0.04}, {"member": "N at the Σ5 (310)[001] symmetric tilt boundary of Ir (fcc), 4.28 per nm²", "note": "The clean boundary has 0.789 fΩ m² in r²SCAN. From its start at the searched site the grains slid by 0.5 Å, and neighbours' distances changed by up to 0.4 Å. So the boundary has changed its form, and the added resistance includes that. The methods differ by more than twofold on what the guest adds, so its size is unsettled. In r²SCAN and PBEsol and LAK and PBEsol+SOC this cell or the clean one lacks the second, refined self-consistent run, so their difference is less sure. In the transmission's longer slab r²SCAN leaves a force of 0.10 eV/Å on a relaxed atom.", "r²SCAN": -0.018, "PBEsol": -0.04, "LAK": -0.002, "PBEsol+SOC": -0.056}, {"member": "N at the Σ5 (310)[001] symmetric tilt boundary of Mo (bcc), 3.19 per nm²", "note": "The clean boundary has 0.666 fΩ m² in r²SCAN.", "r²SCAN": 0.331, "PBEsol": 0.327, "LAK": 0.338}, {"member": "N at the Σ5 (310)[001] symmetric tilt boundary of Rh (fcc), 4.38 per nm²", "note": "The clean boundary has 0.525 fΩ m² in r²SCAN. In r²SCAN and PBEsol and LAK this cell or the clean one lacks the second, refined self-consistent run, so their difference is less sure. In the transmission's longer slab r²SCAN leaves a force of 0.13 eV/Å on a relaxed atom.", "r²SCAN": 0.098, "PBEsol": 0.088, "LAK": 0.106}, {"member": "N at the Σ5 (310)[001] symmetric tilt boundary of W (bcc), 3.15 per nm²", "note": "The clean boundary has 1.13 fΩ m² in r²SCAN. From its start at the searched site the grains slid by 0.6 Å, and neighbours' distances changed by up to 0.2 Å. So the boundary has changed its form, and the added resistance includes that. In r²SCAN and PBEsol and LAK and PBEsol+SOC this cell or the clean one lacks the second, refined self-consistent run, so their difference is less sure.", "r²SCAN": 0.09, "PBEsol": 0.12, "LAK": 0.08, "PBEsol+SOC": 0.14}, {"member": "N at the Σ7 (0001) twist boundary of Ru (hcp), 2.26 per nm²", "note": "The clean boundary has 0.627 fΩ m² in r²SCAN. From its start at the searched site the grains slid by 0.6 Å, and neighbours' distances changed by up to 0.6 Å. So the boundary has changed its form, and the added resistance includes that. In r²SCAN and PBEsol and LAK this cell or the clean one lacks the second, refined self-consistent run, so their difference is less sure.", "r²SCAN": -0.042, "PBEsol": -0.034, "LAK": -0.047}, {"member": "N at the Σ7 (21-30)[0001] symmetric tilt boundary of Ru (hcp), 3.28 per nm²", "note": "The clean boundary has 0.576 fΩ m² in r²SCAN.", "r²SCAN": 0.124, "PBEsol": 0.127, "LAK": 0.123}, {"member": "N at the Σ7 (321)[-111] symmetric tilt boundary of Ir (fcc), 3.62 per nm²", "note": "The clean boundary has 0.755 fΩ m² in r²SCAN. In r²SCAN and PBEsol and LAK and PBEsol+SOC this cell or the clean one lacks the second, refined self-consistent run, so their difference is less sure.", "r²SCAN": -0.061, "PBEsol": -0.055, "LAK": -0.078, "PBEsol+SOC": -0.04}, {"member": "N at the Σ7 (321)[-111] symmetric tilt boundary of Mo (bcc), 2.69 per nm²", "note": "The clean boundary has 0.767 fΩ m² in r²SCAN. In r²SCAN and PBEsol and LAK this cell or the clean one lacks the second, refined self-consistent run, so their difference is less sure. In the transmission's longer slab r²SCAN leaves a force of 0.12 eV/Å on a relaxed atom.", "r²SCAN": 0.127, "PBEsol": 0.114, "LAK": 0.144}, {"member": "N at the Σ7 (321)[-111] symmetric tilt boundary of Rh (fcc), 3.7 per nm²", "note": "The clean boundary has 0.503 fΩ m² in r²SCAN. In r²SCAN and PBEsol and LAK this cell or the clean one lacks the second, refined self-consistent run, so their difference is less sure.", "r²SCAN": 0.011, "PBEsol": 0.013, "LAK": 0.012}, {"member": "N at the Σ7 (321)[-111] symmetric tilt boundary of W (bcc), 2.66 per nm²", "note": "The clean boundary has 1.17 fΩ m² in r²SCAN. In r²SCAN and PBEsol and LAK and PBEsol+SOC this cell or the clean one lacks the second, refined self-consistent run, so their difference is less sure. In the transmission's longer slab r²SCAN leaves a force of 0.11 eV/Å on a relaxed atom.", "r²SCAN": 0.25, "PBEsol": 0.21, "LAK": 0.25, "PBEsol+SOC": 0.26}, {"member": "N at the Σ9 (114)[1-10] symmetric tilt boundary of Ir (fcc), 3.19 per nm²", "note": "The clean boundary has 0.55 fΩ m² in r²SCAN. Few or none of the search's random starts led straight to this form, so a lower one may well exist. In r²SCAN and PBEsol and LAK and PBEsol+SOC this cell or the clean one lacks the second, refined self-consistent run, so their difference is less sure.", "r²SCAN": 0.063, "PBEsol": 0.057, "LAK": 0.071, "PBEsol+SOC": 0.057}, {"member": "N at the Σ9 (114)[1-10] symmetric tilt boundary of Mo (bcc), 2.37 per nm²", "note": "The clean boundary has 0.891 fΩ m² in r²SCAN. In LAK: the program didn't reach its target for the k-points.", "r²SCAN": 0.078, "PBEsol": 0.074, "LAK": 0.086}, {"member": "N at the Σ9 (114)[1-10] symmetric tilt boundary of Rh (fcc), 3.26 per nm²", "note": "The clean boundary has 0.41 fΩ m² in r²SCAN. In r²SCAN and PBEsol and LAK this cell or the clean one lacks the second, refined self-consistent run, so their difference is less sure.", "r²SCAN": 0.163, "PBEsol": 0.169, "LAK": 0.154}, {"member": "N at the Σ9 (114)[1-10] symmetric tilt boundary of W (bcc), 2.35 per nm²", "note": "The clean boundary has 1.32 fΩ m² in r²SCAN. The methods differ by more than twofold on what the guest adds, so its size is unsettled. In r²SCAN and PBEsol and LAK and PBEsol+SOC this cell or the clean one lacks the second, refined self-consistent run, so their difference is less sure. In the transmission's longer slab r²SCAN leaves a force of 0.10 eV/Å on a relaxed atom.", "r²SCAN": 0.14, "PBEsol": 0.13, "LAK": 0.12, "PBEsol+SOC": 0.04}, {"member": "N at the Σ9 (221)[1-10] symmetric tilt boundary of Ir (fcc), 2.25 per nm²", "note": "The clean boundary has 0.634 fΩ m² in r²SCAN. In r²SCAN and PBEsol and LAK and PBEsol+SOC this cell or the clean one lacks the second, refined self-consistent run, so their difference is less sure.", "r²SCAN": 0.05, "PBEsol": 0.051, "LAK": 0.053, "PBEsol+SOC": 0.033}, {"member": "N at the Σ9 (221)[1-10] symmetric tilt boundary of Mo (bcc), 3.36 per nm²", "note": "The clean boundary has 0.894 fΩ m² in r²SCAN. In r²SCAN and PBEsol and LAK this cell or the clean one lacks the second, refined self-consistent run, so their difference is less sure. In the transmission's longer slab r²SCAN leaves a force of 0.12 eV/Å on a relaxed atom.", "r²SCAN": 0.236, "PBEsol": 0.224, "LAK": 0.269}, {"member": "N at the Σ9 (221)[1-10] symmetric tilt boundary of Rh (fcc), 2.31 per nm²", "note": "The clean boundary has 0.404 fΩ m² in r²SCAN. In r²SCAN and PBEsol and LAK this cell or the clean one lacks the second, refined self-consistent run, so their difference is less sure.", "r²SCAN": 0.066, "PBEsol": 0.067, "LAK": 0.067}], "agreement": {"margin": 0.004, "all methods": {"on_each_member's_sign": {"agree": 94, "disagree": 3, "too_close_to_tell": 4}, "on_each_pair's_order": {"agree": 4739, "disagree": 191, "too_close_to_tell": 120}}, "PBEsol against r²SCAN": {"on_each_member's_sign": {"agree": 96, "disagree": 2, "too_close_to_tell": 3}, "on_each_pair's_order": {"agree": 4862, "disagree": 75, "too_close_to_tell": 113}, "mean_difference": -0.0101, "mean_absolute_difference_as_percent_of_the_mean_size": 5.1, "mean_absolute_difference_in_changes_between_members_as_percent_of_their_mean_size": 5.5}, "LAK against r²SCAN": {"on_each_member's_sign": {"agree": 99, "disagree": 1, "too_close_to_tell": 1}, "on_each_pair's_order": {"agree": 4879, "disagree": 77, "too_close_to_tell": 94}, "mean_difference": 0.00716, "mean_absolute_difference_as_percent_of_the_mean_size": 6.8, "mean_absolute_difference_in_changes_between_members_as_percent_of_their_mean_size": 8.1}, "PBEsol+SOC against r²SCAN": {"on_each_member's_sign": {"agree": 18, "disagree": 1}, "on_each_pair's_order": {"agree": 152, "disagree": 11, "too_close_to_tell": 8}, "mean_difference": -0.00484, "mean_absolute_difference_as_percent_of_the_mean_size": 25.7, "mean_absolute_difference_in_changes_between_members_as_percent_of_their_mean_size": 27.2}}}, {"quantity": "the added resistance, in % of the clean boundary's", "methods_and_checks": [{"for": ["N at the Σ11 (113)[1-10] symmetric tilt boundary of Cu (fcc), 3.14 per nm²", "N at the Σ11 (332)[1-10] symmetric tilt boundary of Cu (fcc), 3.34 per nm²", "N at the Σ13 (320)[001] symmetric tilt boundary of Cu (fcc), 4.34 per nm²", "N at the Σ13 (431)[-111] symmetric tilt boundary of Cu (fcc), 3.07 per nm²", "N at the Σ13 (510)[001] symmetric tilt boundary of Cu (fcc), 3.07 per nm²", "N at the Σ17 (410)[001] symmetric tilt boundary of Cu (fcc), 3.79 per nm²", "N at the Σ19 (331)[1-10] symmetric tilt boundary of Cu (fcc), 3.59 per nm²", "N at the Σ27 (115)[1-10] symmetric tilt boundary of Cu (fcc), 3.01 per nm²", "N at the Σ3 (111)[1-10] symmetric tilt boundary of Cu (fcc), 3.01 per nm²", "N at the Σ3 (112)[1-10] symmetric tilt boundary of Cu (fcc), 3.19 per nm²", "N at the Σ5 (001) twist boundary of Cu (fcc), 3.13 per nm²", "N at the Σ5 (210)[001] symmetric tilt boundary of Cu (fcc), 3.5 per nm²", "N at the Σ5 (310)[001] symmetric tilt boundary of Cu (fcc), 2.47 per nm²", "N at the Σ7 (111) twist boundary of Cu (fcc), 2.58 per nm²", "N at the Σ7 (321)[-111] symmetric tilt boundary of Cu (fcc), 4.18 per nm²", "N at the Σ9 (111)/(-1-15)[1-10] asymmetric tilt boundary of Cu (fcc), 3.01 per nm²", "N at the Σ9 (114)[1-10] symmetric tilt boundary of Cu (fcc), 3.69 per nm²", "N at the Σ9 (221)[1-10] symmetric tilt boundary of Cu (fcc), 2.61 per nm²", "N as an interstitial at the (011) twin boundary of NiSi (MnP type), 1.51 per nm²", "N as an interstitial at the (011) twin boundary of TiSi2 (C54), 3.53 per nm²", "N as an interstitial at the (101) twin boundary of NiSi (MnP type), 0.99 per nm²", "N as an interstitial at the (101) twin boundary of TiSi2 (C54), 2.49 per nm²", "N as an interstitial at the (101)[010] symmetric tilt boundary of CuAl2 (θ phase), 4.34 per nm²", "N as an interstitial at the (110) twin boundary of NiSi (MnP type), 1.47 per nm²", "N as an interstitial at the (111) twin boundary of NiSi (MnP type), 2.63 per nm²", "N as an interstitial at the (112)[1-10] symmetric tilt boundary of CuAl2 (θ phase), 1.21 per nm²", "N as an interstitial at the (112)[1-10] symmetric tilt boundary of MoSi2 (C11b), 2.44 per nm²", "N as an interstitial at the (113) twin boundary of TiSi2 (C54), 2.79 per nm²", "N as an interstitial at the (131) twin boundary of TiSi2 (C54), 2.74 per nm²", "N as an interstitial at the (211) twin boundary of CuAl2 (θ phase), 2.71 per nm²", "N as an interstitial at the Σ11 (113)[1-10] symmetric tilt boundary of Al3Sc (L12), 1.81 per nm²", "N as an interstitial at the Σ3 (111)[1-10] symmetric tilt boundary of NiAl (CsCl type), 3.52 per nm²", "N as an interstitial at the Σ3 (111)[1-10] symmetric tilt boundary of RuAl (CsCl type), 3.24 per nm²", "N as an interstitial at the Σ3 (112)[1-10] symmetric tilt boundary of Al3Sc (L12), 1.22 per nm²", "N as an interstitial at the Σ3 (112)[1-10] symmetric tilt boundary of NiAl (CsCl type), 2.49 per nm²", "N as an interstitial at the Σ3 (112)[1-10] symmetric tilt boundary of RuAl (CsCl type), 2.29 per nm²", "N as an interstitial at the Σ5 (210)[001] symmetric tilt boundary of Al3Sc (L12), 2.68 per nm²", "N as an interstitial at the Σ5 (210)[001] symmetric tilt boundary of NiAl (CsCl type), 2.73 per nm²", "N as an interstitial at the Σ5 (210)[001] symmetric tilt boundary of RuAl (CsCl type), 2.51 per nm²", "N as an interstitial at the Σ5 (310)[001] symmetric tilt boundary of Al3Sc (L12), 1.89 per nm²", "N as an interstitial at the Σ5 (310)[001] symmetric tilt boundary of CuAl2 (θ phase), 2.2 per nm²", "N as an interstitial at the Σ5 (310)[001] symmetric tilt boundary of NiAl (CsCl type), 3.86 per nm²", "N as an interstitial at the Σ5 (310)[001] symmetric tilt boundary of RuAl (CsCl type), 3.55 per nm²", "N as an interstitial at the Σ7 (321)[-111] symmetric tilt boundary of NiAl (CsCl type), 3.26 per nm²", "N as an interstitial at the Σ7 (321)[-111] symmetric tilt boundary of RuAl (CsCl type), 3.0 per nm²", "N as an interstitial at the Σ9 (221)[1-10] symmetric tilt boundary of NiAl (CsCl type), 4.06 per nm²", "N as an interstitial at the Σ9 (221)[1-10] symmetric tilt boundary of RuAl (CsCl type), 3.75 per nm²", "N at the (10-11)[1-210] symmetric tilt boundary of Ru (hcp), 2.53 per nm²", "N at the (10-12)[1-210] symmetric tilt boundary of Ru (hcp), 2.92 per nm²", "N at the (10-13)[1-210] symmetric tilt boundary of Ru (hcp), 2.25 per nm²", "N at the (11-21)[1-100] symmetric tilt boundary of Ru (hcp), 2.39 per nm²", "N at the (11-22)[1-100] symmetric tilt boundary of Ru (hcp), 4.23 per nm²", "N at the (11-23)[1-100] symmetric tilt boundary of Ru (hcp), 3.63 per nm²", "N at the (11-24)[1-100] symmetric tilt boundary of Ru (hcp), 3.1 per nm²", "N at the (20-21)[1-210] symmetric tilt boundary of Ru (hcp), 4.18 per nm²", "N at the (21-31) twin boundary of Ru (hcp), 3.21 per nm²", "N at the Σ11 (113)[1-10] symmetric tilt boundary of Mo (bcc), 3.04 per nm²", "N at the Σ11 (113)[1-10] symmetric tilt boundary of Rh (fcc), 2.78 per nm²", "N at the Σ11 (332)[1-10] symmetric tilt boundary of Mo (bcc), 4.3 per nm²", "N at the Σ13 (431)[-111] symmetric tilt boundary of Mo (bcc), 3.95 per nm²", "N at the Σ13 (510)[001] symmetric tilt boundary of Mo (bcc), 3.95 per nm²", "N at the Σ17 (530)[001] symmetric tilt boundary of Mo (bcc), 3.46 per nm²", "N at the Σ19 (116)[1-10] symmetric tilt boundary of Mo (bcc), 3.27 per nm²", "N at the Σ3 (110) twist boundary of Mo (bcc), 2.37 per nm²", "N at the Σ3 (111)[1-10] symmetric tilt boundary of Mo (bcc), 2.91 per nm²", "N at the Σ3 (111)[1-10] symmetric tilt boundary of Rh (fcc), 3.2 per nm²", "N at the Σ3 (112)[1-10] symmetric tilt boundary of Mo (bcc), 2.74 per nm²", "N at the Σ3 (112)[1-10] symmetric tilt boundary of Rh (fcc), 2.83 per nm²", "N at the Σ5 (001) twist boundary of Mo (bcc), 2.01 per nm²", "N at the Σ5 (001) twist boundary of Rh (fcc), 2.77 per nm²", "N at the Σ5 (210)[001] symmetric tilt boundary of Mo (bcc), 1.13 per nm²", "N at the Σ5 (210)[001] symmetric tilt boundary of Rh (fcc), 3.1 per nm²", "N at the Σ5 (310)[001] symmetric tilt boundary of Mo (bcc), 3.19 per nm²", "N at the Σ5 (310)[001] symmetric tilt boundary of Rh (fcc), 4.38 per nm²", "N at the Σ7 (0001) twist boundary of Ru (hcp), 2.26 per nm²", "N at the Σ7 (21-30)[0001] symmetric tilt boundary of Ru (hcp), 3.28 per nm²", "N at the Σ7 (321)[-111] symmetric tilt boundary of Mo (bcc), 2.69 per nm²", "N at the Σ7 (321)[-111] symmetric tilt boundary of Rh (fcc), 3.7 per nm²", "N at the Σ9 (114)[1-10] symmetric tilt boundary of Mo (bcc), 2.37 per nm²", "N at the Σ9 (114)[1-10] symmetric tilt boundary of Rh (fcc), 3.26 per nm²", "N at the Σ9 (221)[1-10] symmetric tilt boundary of Mo (bcc), 3.36 per nm²", "N at the Σ9 (221)[1-10] symmetric tilt boundary of Rh (fcc), 2.31 per nm²"], "about": "Landauer transmission from plane-wave DFT, in r²SCAN, PBEsol and LAK (the meta-GGA of Lebeda, Aschebrock and Kümmel), across one flat, ordered boundary that r²SCAN relaxed from potentials' proposals. The resistance leaves out the perfect crystals' ballistic one. We found no usable measurement of what a known amount of an impurity adds to a boundary's resistance. On elemental metals' clean boundaries this method missed its lab check, as in earlier studies, since real polycrystals resisted up to several times as much. The guests are an ordered array, relaxed from the lowest site that a dilute search found."}, {"for": ["N at the Σ11 (113)[1-10] symmetric tilt boundary of Ir (fcc), 2.72 per nm²", "N at the Σ13 (510)[001] symmetric tilt boundary of W (bcc), 3.91 per nm²", "N at the Σ17 (530)[001] symmetric tilt boundary of W (bcc), 3.42 per nm²", "N at the Σ19 (116)[1-10] symmetric tilt boundary of W (bcc), 3.23 per nm²", "N at the Σ3 (110) twist boundary of W (bcc), 2.35 per nm²", "N at the Σ3 (111)[1-10] symmetric tilt boundary of Ir (fcc), 3.12 per nm²", "N at the Σ3 (111)[1-10] symmetric tilt boundary of W (bcc), 2.87 per nm²", "N at the Σ3 (112)[1-10] symmetric tilt boundary of Ir (fcc), 2.76 per nm²", "N at the Σ3 (112)[1-10] symmetric tilt boundary of W (bcc), 2.71 per nm²", "N at the Σ5 (001) twist boundary of Ir (fcc), 2.71 per nm²", "N at the Σ5 (210)[001] symmetric tilt boundary of Ir (fcc), 3.03 per nm²", "N at the Σ5 (210)[001] symmetric tilt boundary of W (bcc), 1.11 per nm²", "N at the Σ5 (310)[001] symmetric tilt boundary of Ir (fcc), 4.28 per nm²", "N at the Σ5 (310)[001] symmetric tilt boundary of W (bcc), 3.15 per nm²", "N at the Σ7 (321)[-111] symmetric tilt boundary of Ir (fcc), 3.62 per nm²", "N at the Σ7 (321)[-111] symmetric tilt boundary of W (bcc), 2.66 per nm²", "N at the Σ9 (114)[1-10] symmetric tilt boundary of Ir (fcc), 3.19 per nm²", "N at the Σ9 (114)[1-10] symmetric tilt boundary of W (bcc), 2.35 per nm²", "N at the Σ9 (221)[1-10] symmetric tilt boundary of Ir (fcc), 2.25 per nm²"], "about": "Landauer transmission from plane-wave DFT, in r²SCAN, PBEsol, LAK (the meta-GGA of Lebeda, Aschebrock and Kümmel) and PBEsol+SOC (with spin–orbit coupling), across one flat, ordered boundary that r²SCAN relaxed from potentials' proposals. The resistance leaves out the perfect crystals' ballistic one. We found no usable measurement of what a known amount of an impurity adds to a boundary's resistance. On elemental metals' clean boundaries this method missed its lab check, as in earlier studies, since real polycrystals resisted up to several times as much. The guests are an ordered array, relaxed from the lowest site that a dilute search found."}], "members": [{"member": "N at the Σ11 (113)[1-10] symmetric tilt boundary of Cu (fcc), 3.14 per nm²", "note": "The clean boundary has 0.065 fΩ m² in r²SCAN. In r²SCAN and PBEsol and LAK this cell or the clean one lacks the second, refined self-consistent run, so their difference is less sure.", "r²SCAN": 594.0, "PBEsol": 592.0, "LAK": 572.0}, {"member": "N at the Σ11 (332)[1-10] symmetric tilt boundary of Cu (fcc), 3.34 per nm²", "note": "The clean boundary has 0.183 fΩ m² in r²SCAN. In r²SCAN and PBEsol and LAK this cell or the clean one lacks the second, refined self-consistent run, so their difference is less sure.", "r²SCAN": 162.0, "PBEsol": 158.0, "LAK": 160.0}, {"member": "N at the Σ13 (320)[001] symmetric tilt boundary of Cu (fcc), 4.34 per nm²", "note": "The clean boundary has 0.117 fΩ m² in r²SCAN. In r²SCAN and PBEsol and LAK this cell or the clean one lacks the second, refined self-consistent run, so their difference is less sure.", "r²SCAN": 540.0, "PBEsol": 527.0, "LAK": 547.0}, {"member": "N at the Σ13 (431)[-111] symmetric tilt boundary of Cu (fcc), 3.07 per nm²", "note": "The clean boundary has 0.141 fΩ m² in r²SCAN. From its start at the searched site the grains slid by 0.6 Å, and neighbours' distances changed by up to 0.4 Å. So the boundary has changed its form, and the added resistance includes that. In r²SCAN and PBEsol and LAK this cell or the clean one lacks the second, refined self-consistent run, so their difference is less sure.", "r²SCAN": 309.0, "PBEsol": 308.0, "LAK": 299.0}, {"member": "N at the Σ13 (510)[001] symmetric tilt boundary of Cu (fcc), 3.07 per nm²", "note": "The clean boundary has 0.112 fΩ m² in r²SCAN. In r²SCAN and PBEsol and LAK this cell or the clean one lacks the second, refined self-consistent run, so their difference is less sure.", "r²SCAN": 364.0, "PBEsol": 358.0, "LAK": 361.0}, {"member": "N at the Σ17 (410)[001] symmetric tilt boundary of Cu (fcc), 3.79 per nm²", "note": "The clean boundary has 0.129 fΩ m² in r²SCAN. In r²SCAN and PBEsol and LAK this cell or the clean one lacks the second, refined self-consistent run, so their difference is less sure.", "r²SCAN": 405.0, "PBEsol": 394.0, "LAK": 403.0}, {"member": "N at the Σ19 (331)[1-10] symmetric tilt boundary of Cu (fcc), 3.59 per nm²", "note": "The clean boundary has 0.255 fΩ m² in r²SCAN. In r²SCAN and PBEsol and LAK this cell or the clean one lacks the second, refined self-consistent run, so their difference is less sure.", "r²SCAN": 109.0, "PBEsol": 105.0, "LAK": 107.0}, {"member": "N at the Σ27 (115)[1-10] symmetric tilt boundary of Cu (fcc), 3.01 per nm²", "note": "The clean boundary has 0.122 fΩ m² in r²SCAN. The bicrystal in which it was searched was distorted even in its grains' middles, so thicker grains may have another form. In r²SCAN and PBEsol and LAK this cell or the clean one lacks the second, refined self-consistent run, so their difference is less sure.", "r²SCAN": 213.0, "PBEsol": 214.0, "LAK": 210.0}, {"member": "N at the Σ3 (111)[1-10] symmetric tilt boundary of Cu (fcc), 3.01 per nm²", "note": "The clean boundary has 0.0251 fΩ m² in r²SCAN. In r²SCAN and PBEsol and LAK this cell or the clean one lacks the second, refined self-consistent run, so their difference is less sure.", "r²SCAN": 2013.0, "PBEsol": 1858.0, "LAK": 2019.0}, {"member": "N at the Σ3 (112)[1-10] symmetric tilt boundary of Cu (fcc), 3.19 per nm²", "note": "The clean boundary has 0.105 fΩ m² in r²SCAN. In r²SCAN and PBEsol and LAK this cell or the clean one lacks the second, refined self-consistent run, so their difference is less sure.", "r²SCAN": 493.0, "PBEsol": 484.0, "LAK": 486.0}, {"member": "N at the Σ5 (001) twist boundary of Cu (fcc), 3.13 per nm²", "note": "The clean boundary has 0.158 fΩ m² in r²SCAN. In r²SCAN and PBEsol and LAK this cell or the clean one lacks the second, refined self-consistent run, so their difference is less sure.", "r²SCAN": 284.0, "PBEsol": 270.0, "LAK": 295.0}, {"member": "N at the Σ5 (210)[001] symmetric tilt boundary of Cu (fcc), 3.5 per nm²", "note": "The clean boundary has 0.142 fΩ m² in r²SCAN. From its start at the searched site the grains slid by 0.0 Å, and neighbours' distances changed by up to 0.7 Å. So the boundary has changed its form, and the added resistance includes that.", "r²SCAN": 384.0, "PBEsol": 379.0, "LAK": 385.0}, {"member": "N at the Σ5 (310)[001] symmetric tilt boundary of Cu (fcc), 2.47 per nm²", "note": "The clean boundary has 0.153 fΩ m² in r²SCAN. In r²SCAN and PBEsol and LAK this cell or the clean one lacks the second, refined self-consistent run, so their difference is less sure.", "r²SCAN": 260.0, "PBEsol": 256.0, "LAK": 257.0}, {"member": "N at the Σ7 (111) twist boundary of Cu (fcc), 2.58 per nm²", "note": "The clean boundary has 0.104 fΩ m² in r²SCAN. In r²SCAN and PBEsol and LAK this cell or the clean one lacks the second, refined self-consistent run, so their difference is less sure.", "r²SCAN": 403.0, "PBEsol": 389.0, "LAK": 410.0}, {"member": "N at the Σ7 (321)[-111] symmetric tilt boundary of Cu (fcc), 4.18 per nm²", "note": "The clean boundary has 0.157 fΩ m² in r²SCAN. In r²SCAN and PBEsol and LAK this cell or the clean one lacks the second, refined self-consistent run, so their difference is less sure.", "r²SCAN": 458.0, "PBEsol": 444.0, "LAK": 455.0}, {"member": "N at the Σ9 (111)/(-1-15)[1-10] asymmetric tilt boundary of Cu (fcc), 3.01 per nm²", "note": "The clean boundary has 0.143 fΩ m² in r²SCAN. A lower candidate was set aside, since its grains had distorted to their middles or its relaxation hadn't ended. In r²SCAN and PBEsol and LAK this cell or the clean one lacks the second, refined self-consistent run, so their difference is less sure.", "r²SCAN": 170.0, "PBEsol": 165.0, "LAK": 168.0}, {"member": "N at the Σ9 (114)[1-10] symmetric tilt boundary of Cu (fcc), 3.69 per nm²", "note": "The clean boundary has 0.118 fΩ m² in r²SCAN. Few or none of the search's random starts led straight to this form, so a lower one may well exist. In r²SCAN and PBEsol and LAK this cell or the clean one lacks the second, refined self-consistent run, so their difference is less sure.", "r²SCAN": 265.0, "PBEsol": 263.0, "LAK": 256.0}, {"member": "N at the Σ9 (221)[1-10] symmetric tilt boundary of Cu (fcc), 2.61 per nm²", "note": "The clean boundary has 0.248 fΩ m² in r²SCAN.", "r²SCAN": 149.0, "PBEsol": 147.0, "LAK": 149.0}, {"member": "N as an interstitial at the (011) twin boundary of NiSi (MnP type), 1.51 per nm²", "note": "The clean boundary has 1.84 fΩ m² in r²SCAN. In r²SCAN and PBEsol and LAK this cell or the clean one lacks the second, refined self-consistent run, so their difference is less sure.", "r²SCAN": 26.0, "PBEsol": 25.0, "LAK": 27.0}, {"member": "N as an interstitial at the (011) twin boundary of TiSi2 (C54), 3.53 per nm²", "note": "The clean boundary has 0.823 fΩ m² in r²SCAN.", "r²SCAN": 95.0, "PBEsol": 100.0, "LAK": 100.0}, {"member": "N as an interstitial at the (101) twin boundary of NiSi (MnP type), 0.99 per nm²", "note": "The clean boundary has 1.68 fΩ m² in r²SCAN. Few or none of the search's random starts led straight to this form, so a lower one may well exist. In r²SCAN and PBEsol and LAK this cell or the clean one lacks the second, refined self-consistent run, so their difference is less sure.", "r²SCAN": 42.0, "PBEsol": 41.0, "LAK": 43.0}, {"member": "N as an interstitial at the (101) twin boundary of TiSi2 (C54), 2.49 per nm²", "note": "The clean boundary has 0.982 fΩ m² in r²SCAN. In r²SCAN and PBEsol and LAK this cell or the clean one lacks the second, refined self-consistent run, so their difference is less sure.", "r²SCAN": 45.0, "PBEsol": 50.0, "LAK": 44.0}, {"member": "N as an interstitial at the (101)[010] symmetric tilt boundary of CuAl2 (θ phase), 4.34 per nm²", "note": "The clean boundary has 0.669 fΩ m² in r²SCAN. In r²SCAN and PBEsol and LAK this cell or the clean one lacks the second, refined self-consistent run, so their difference is less sure.", "r²SCAN": 41.0, "PBEsol": 35.0, "LAK": 44.0}, {"member": "N as an interstitial at the (110) twin boundary of NiSi (MnP type), 1.47 per nm²", "note": "The clean boundary has 1.17 fΩ m² in r²SCAN. Its lowest form touches its own image in this narrow cell, or nearly. In r²SCAN and PBEsol and LAK this cell or the clean one lacks the second, refined self-consistent run, so their difference is less sure.", "r²SCAN": 51.0, "PBEsol": 51.0, "LAK": 52.0}, {"member": "N as an interstitial at the (111) twin boundary of NiSi (MnP type), 2.63 per nm²", "note": "The clean boundary has 1.55 fΩ m² in r²SCAN. The methods differ by more than twofold on what the guest adds, so its size is unsettled. In r²SCAN and PBEsol and LAK this cell or the clean one lacks the second, refined self-consistent run, so their difference is less sure.", "r²SCAN": -8.0, "PBEsol": -5.0, "LAK": -11.0}, {"member": "N as an interstitial at the (112)[1-10] symmetric tilt boundary of CuAl2 (θ phase), 1.21 per nm²", "note": "The clean boundary has 0.588 fΩ m² in r²SCAN. Its disturbed atoms lie in separate layers, or spread over more than 9 Å, so it may include a fault beside the named boundary, and its values are those of the whole. Few or none of the search's random starts led straight to this form, so a lower one may well exist. In r²SCAN and PBEsol and LAK this cell or the clean one lacks the second, refined self-consistent run, so their difference is less sure.", "r²SCAN": 26.0, "PBEsol": 28.0, "LAK": 26.0}, {"member": "N as an interstitial at the (112)[1-10] symmetric tilt boundary of MoSi2 (C11b), 2.44 per nm²", "note": "The clean boundary has 14.8 fΩ m² in r²SCAN. In r²SCAN and PBEsol and LAK this cell or the clean one lacks the second, refined self-consistent run, so their difference is less sure. That matters more in this crystal. In the transmission's longer slab r²SCAN leaves a force of 0.11 eV/Å on a relaxed atom. In r²SCAN, PBEsol and LAK: a crystal has few channels. ", "r²SCAN": 93.0, "PBEsol": 101.0, "LAK": 84.0}, {"member": "N as an interstitial at the (113) twin boundary of TiSi2 (C54), 2.79 per nm²", "note": "The clean boundary has 1.67 fΩ m² in r²SCAN. In r²SCAN and PBEsol and LAK this cell or the clean one lacks the second, refined self-consistent run, so their difference is less sure.", "r²SCAN": 18.0, "PBEsol": 17.0, "LAK": 18.0}, {"member": "N as an interstitial at the (131) twin boundary of TiSi2 (C54), 2.74 per nm²", "note": "The clean boundary has 1.94 fΩ m² in r²SCAN. In r²SCAN and PBEsol and LAK this cell or the clean one lacks the second, refined self-consistent run, so their difference is less sure.", "r²SCAN": 7.0, "PBEsol": 7.0, "LAK": 6.0}, {"member": "N as an interstitial at the (211) twin boundary of CuAl2 (θ phase), 2.71 per nm²", "note": "The clean boundary has 0.914 fΩ m² in r²SCAN. Its disturbed atoms lie in separate layers, or spread over more than 9 Å, so it may include a fault beside the named boundary, and its values are those of the whole. In r²SCAN and PBEsol and LAK this cell or the clean one lacks the second, refined self-consistent run, so their difference is less sure.", "r²SCAN": 13.0, "PBEsol": 13.0, "LAK": 12.0}, {"member": "N as an interstitial at the Σ11 (113)[1-10] symmetric tilt boundary of Al3Sc (L12), 1.81 per nm²", "note": "The clean boundary has 1.74 fΩ m² in r²SCAN. In r²SCAN and PBEsol and LAK this cell or the clean one lacks the second, refined self-consistent run, so their difference is less sure.", "r²SCAN": -1.0, "PBEsol": 0.0, "LAK": -2.0}, {"member": "N as an interstitial at the Σ3 (111)[1-10] symmetric tilt boundary of NiAl (CsCl type), 3.52 per nm²", "note": "The clean boundary has 0.7 fΩ m² in r²SCAN. In r²SCAN and PBEsol and LAK this cell or the clean one lacks the second, refined self-consistent run, so their difference is less sure.", "r²SCAN": 20.0, "PBEsol": 18.0, "LAK": 23.0}, {"member": "N as an interstitial at the Σ3 (111)[1-10] symmetric tilt boundary of RuAl (CsCl type), 3.24 per nm²", "note": "The clean boundary has 1.5 fΩ m² in r²SCAN. In r²SCAN the guest hardly binds to this boundary, if at all, so it wouldn't gather there. Its site lies 1.1 Å from the plane. The methods differ by more than twofold on what the guest adds, so its size is unsettled. In r²SCAN and PBEsol and LAK this cell or the clean one lacks the second, refined self-consistent run, so their difference is less sure.", "r²SCAN": -9.0, "PBEsol": -14.0, "LAK": -4.0}, {"member": "N as an interstitial at the Σ3 (112)[1-10] symmetric tilt boundary of Al3Sc (L12), 1.22 per nm²", "note": "The clean boundary has 1.78 fΩ m² in r²SCAN. In r²SCAN and PBEsol and LAK this cell or the clean one lacks the second, refined self-consistent run, so their difference is less sure. In the transmission's longer slab r²SCAN leaves a force of 0.11 eV/Å on a relaxed atom.", "r²SCAN": 11.0, "PBEsol": 11.0, "LAK": 12.0}, {"member": "N as an interstitial at the Σ3 (112)[1-10] symmetric tilt boundary of NiAl (CsCl type), 2.49 per nm²", "note": "The clean boundary has 0.29 fΩ m² in r²SCAN.", "r²SCAN": 139.0, "PBEsol": 144.0, "LAK": 131.0}, {"member": "N as an interstitial at the Σ3 (112)[1-10] symmetric tilt boundary of RuAl (CsCl type), 2.29 per nm²", "note": "The clean boundary has 0.655 fΩ m² in r²SCAN.", "r²SCAN": 44.0, "PBEsol": 45.0, "LAK": 42.0}, {"member": "N as an interstitial at the Σ5 (210)[001] symmetric tilt boundary of Al3Sc (L12), 2.68 per nm²", "note": "The clean boundary has 1.54 fΩ m² in r²SCAN. In r²SCAN and PBEsol and LAK this cell or the clean one lacks the second, refined self-consistent run, so their difference is less sure.", "r²SCAN": 14.0, "PBEsol": 15.0, "LAK": 15.0}, {"member": "N as an interstitial at the Σ5 (210)[001] symmetric tilt boundary of NiAl (CsCl type), 2.73 per nm²", "note": "The clean boundary has 0.817 fΩ m² in r²SCAN. In r²SCAN and PBEsol and LAK this cell or the clean one lacks the second, refined self-consistent run, so their difference is less sure.", "r²SCAN": 26.0, "PBEsol": 24.0, "LAK": 29.0}, {"member": "N as an interstitial at the Σ5 (210)[001] symmetric tilt boundary of RuAl (CsCl type), 2.51 per nm²", "note": "The clean boundary has 1.81 fΩ m² in r²SCAN. In r²SCAN and PBEsol and LAK this cell or the clean one lacks the second, refined self-consistent run, so their difference is less sure. In the transmission's longer slab r²SCAN leaves a force of 0.16 eV/Å on a relaxed atom.", "r²SCAN": 34.0, "PBEsol": 31.0, "LAK": 36.0}, {"member": "N as an interstitial at the Σ5 (310)[001] symmetric tilt boundary of Al3Sc (L12), 1.89 per nm²", "note": "The clean boundary has 1.79 fΩ m² in r²SCAN. In r²SCAN and PBEsol and LAK this cell or the clean one lacks the second, refined self-consistent run, so their difference is less sure.", "r²SCAN": 26.0, "PBEsol": 27.0, "LAK": 26.0}, {"member": "N as an interstitial at the Σ5 (310)[001] symmetric tilt boundary of CuAl2 (θ phase), 2.2 per nm²", "note": "The clean boundary has 0.502 fΩ m² in r²SCAN. Its disturbed atoms lie in separate layers, or spread over more than 9 Å, so it may include a fault beside the named boundary, and its values are those of the whole. In r²SCAN and PBEsol and LAK this cell or the clean one lacks the second, refined self-consistent run, so their difference is less sure.", "r²SCAN": 70.0, "PBEsol": 81.0, "LAK": 68.0}, {"member": "N as an interstitial at the Σ5 (310)[001] symmetric tilt boundary of NiAl (CsCl type), 3.86 per nm²", "note": "The clean boundary has 0.574 fΩ m² in r²SCAN. From its start at the searched site the grains slid by 0.7 Å, and neighbours' distances changed by up to 0.7 Å. So the boundary has changed its form, and the added resistance includes that.", "r²SCAN": 62.0, "PBEsol": 60.0, "LAK": 67.0}, {"member": "N as an interstitial at the Σ5 (310)[001] symmetric tilt boundary of RuAl (CsCl type), 3.55 per nm²", "note": "The clean boundary has 2.38 fΩ m² in r²SCAN. In the transmission's longer slab r²SCAN leaves a force of 0.11 eV/Å on a relaxed atom.", "r²SCAN": 30.0, "PBEsol": 22.0, "LAK": 37.0}, {"member": "N as an interstitial at the Σ7 (321)[-111] symmetric tilt boundary of NiAl (CsCl type), 3.26 per nm²", "note": "The clean boundary has 0.739 fΩ m² in r²SCAN. In r²SCAN and PBEsol and LAK this cell or the clean one lacks the second, refined self-consistent run, so their difference is less sure.", "r²SCAN": 68.0, "PBEsol": 69.0, "LAK": 66.0}, {"member": "N as an interstitial at the Σ7 (321)[-111] symmetric tilt boundary of RuAl (CsCl type), 3.0 per nm²", "note": "The clean boundary has 1.12 fΩ m² in r²SCAN. In r²SCAN and PBEsol and LAK this cell or the clean one lacks the second, refined self-consistent run, so their difference is less sure.", "r²SCAN": 14.0, "PBEsol": 16.0, "LAK": 12.0}, {"member": "N as an interstitial at the Σ9 (221)[1-10] symmetric tilt boundary of NiAl (CsCl type), 4.06 per nm²", "note": "The clean boundary has 1.11 fΩ m² in r²SCAN. Few or none of the search's random starts led straight to this form, so a lower one may well exist. In r²SCAN and PBEsol and LAK this cell or the clean one lacks the second, refined self-consistent run, so their difference is less sure.", "r²SCAN": 49.0, "PBEsol": 45.0, "LAK": 52.0}, {"member": "N as an interstitial at the Σ9 (221)[1-10] symmetric tilt boundary of RuAl (CsCl type), 3.75 per nm²", "note": "The clean boundary has 0.85 fΩ m² in r²SCAN. In r²SCAN and PBEsol and LAK this cell or the clean one lacks the second, refined self-consistent run, so their difference is less sure.", "r²SCAN": 57.0, "PBEsol": 59.0, "LAK": 54.0}, {"member": "N at the (10-11)[1-210] symmetric tilt boundary of Ru (hcp), 2.53 per nm²", "note": "The clean boundary has 0.284 fΩ m² in r²SCAN.", "r²SCAN": 63.0, "PBEsol": 63.0, "LAK": 63.0}, {"member": "N at the (10-12)[1-210] symmetric tilt boundary of Ru (hcp), 2.92 per nm²", "note": "The clean boundary has 0.544 fΩ m² in r²SCAN. In r²SCAN and PBEsol and LAK this cell or the clean one lacks the second, refined self-consistent run, so their difference is less sure. In the transmission's longer slab r²SCAN leaves a force of 0.13 eV/Å on a relaxed atom.", "r²SCAN": -3.0, "PBEsol": -3.0, "LAK": -4.0}, {"member": "N at the (10-13)[1-210] symmetric tilt boundary of Ru (hcp), 2.25 per nm²", "note": "The clean boundary has 0.318 fΩ m² in r²SCAN. In r²SCAN and PBEsol and LAK this cell or the clean one lacks the second, refined self-consistent run, so their difference is less sure. In the transmission's longer slab r²SCAN leaves a force of 0.15 eV/Å on a relaxed atom.", "r²SCAN": 23.0, "PBEsol": 22.0, "LAK": 24.0}, {"member": "N at the (11-21)[1-100] symmetric tilt boundary of Ru (hcp), 2.39 per nm²", "note": "The clean boundary has 0.396 fΩ m² in r²SCAN. In r²SCAN and PBEsol and LAK this cell or the clean one lacks the second, refined self-consistent run, so their difference is less sure.", "r²SCAN": 27.0, "PBEsol": 27.0, "LAK": 28.0}, {"member": "N at the (11-22)[1-100] symmetric tilt boundary of Ru (hcp), 4.23 per nm²", "note": "The clean boundary has 0.392 fΩ m² in r²SCAN. In r²SCAN and PBEsol and LAK this cell or the clean one lacks the second, refined self-consistent run, so their difference is less sure.", "r²SCAN": 38.0, "PBEsol": 39.0, "LAK": 38.0}, {"member": "N at the (11-23)[1-100] symmetric tilt boundary of Ru (hcp), 3.63 per nm²", "note": "The clean boundary has 0.649 fΩ m² in r²SCAN. In r²SCAN and PBEsol and LAK this cell or the clean one lacks the second, refined self-consistent run, so their difference is less sure. In the transmission's longer slab r²SCAN leaves a force of 0.14 eV/Å on a relaxed atom.", "r²SCAN": -3.0, "PBEsol": -2.0, "LAK": -3.0}, {"member": "N at the (11-24)[1-100] symmetric tilt boundary of Ru (hcp), 3.1 per nm²", "note": "The clean boundary has 0.743 fΩ m² in r²SCAN. In r²SCAN and PBEsol and LAK this cell or the clean one lacks the second, refined self-consistent run, so their difference is less sure. In the transmission's longer slab r²SCAN leaves a force of 0.19 eV/Å on a relaxed atom.", "r²SCAN": -19.0, "PBEsol": -19.0, "LAK": -18.0}, {"member": "N at the (20-21)[1-210] symmetric tilt boundary of Ru (hcp), 4.18 per nm²", "note": "The clean boundary has 0.466 fΩ m² in r²SCAN. In r²SCAN and PBEsol and LAK this cell or the clean one lacks the second, refined self-consistent run, so their difference is less sure. In the transmission's longer slab r²SCAN leaves a force of 0.15 eV/Å on a relaxed atom.", "r²SCAN": 15.0, "PBEsol": 13.0, "LAK": 16.0}, {"member": "N at the (21-31) twin boundary of Ru (hcp), 3.21 per nm²", "note": "The clean boundary has 0.767 fΩ m² in r²SCAN. In r²SCAN and PBEsol and LAK this cell or the clean one lacks the second, refined self-consistent run, so their difference is less sure.", "r²SCAN": 22.0, "PBEsol": 23.0, "LAK": 22.0}, {"member": "N at the Σ11 (113)[1-10] symmetric tilt boundary of Ir (fcc), 2.72 per nm²", "note": "The clean boundary has 0.284 fΩ m² in r²SCAN. In r²SCAN and PBEsol and LAK and PBEsol+SOC this cell or the clean one lacks the second, refined self-consistent run, so their difference is less sure.", "r²SCAN": 29.0, "PBEsol": 29.0, "LAK": 28.0, "PBEsol+SOC": 21.0}, {"member": "N at the Σ11 (113)[1-10] symmetric tilt boundary of Mo (bcc), 3.04 per nm²", "note": "The clean boundary has 0.858 fΩ m² in r²SCAN. In r²SCAN and PBEsol and LAK this cell or the clean one lacks the second, refined self-consistent run, so their difference is less sure. In the transmission's longer slab r²SCAN leaves a force of 0.17 eV/Å on a relaxed atom.", "r²SCAN": 9.0, "PBEsol": 8.0, "LAK": 10.0}, {"member": "N at the Σ11 (113)[1-10] symmetric tilt boundary of Rh (fcc), 2.78 per nm²", "note": "The clean boundary has 0.194 fΩ m² in r²SCAN. In r²SCAN and PBEsol and LAK this cell or the clean one lacks the second, refined self-consistent run, so their difference is less sure.", "r²SCAN": 42.0, "PBEsol": 38.0, "LAK": 46.0}, {"member": "N at the Σ11 (332)[1-10] symmetric tilt boundary of Mo (bcc), 4.3 per nm²", "note": "The clean boundary has 0.914 fΩ m² in r²SCAN. In r²SCAN and PBEsol and LAK this cell or the clean one lacks the second, refined self-consistent run, so their difference is less sure. In the transmission's longer slab r²SCAN leaves a force of 0.13 eV/Å on a relaxed atom.", "r²SCAN": 16.0, "PBEsol": 13.0, "LAK": 18.0}, {"member": "N at the Σ13 (431)[-111] symmetric tilt boundary of Mo (bcc), 3.95 per nm²", "note": "The clean boundary has 0.811 fΩ m² in r²SCAN. In r²SCAN and PBEsol and LAK this cell or the clean one lacks the second, refined self-consistent run, so their difference is less sure. In the transmission's longer slab r²SCAN leaves a force of 0.12 eV/Å on a relaxed atom.", "r²SCAN": 17.0, "PBEsol": 17.0, "LAK": 17.0}, {"member": "N at the Σ13 (510)[001] symmetric tilt boundary of Mo (bcc), 3.95 per nm²", "note": "The clean boundary has 0.588 fΩ m² in r²SCAN. In r²SCAN and PBEsol and LAK this cell or the clean one lacks the second, refined self-consistent run, so their difference is less sure.", "r²SCAN": 50.0, "PBEsol": 52.0, "LAK": 50.0}, {"member": "N at the Σ13 (510)[001] symmetric tilt boundary of W (bcc), 3.91 per nm²", "note": "The clean boundary has 0.788 fΩ m² in r²SCAN. From its start at the searched site the grains slid by 0.4 Å, and neighbours' distances changed by up to 0.2 Å. So the boundary has changed its form, and the added resistance includes that. In r²SCAN and PBEsol and LAK and PBEsol+SOC this cell or the clean one lacks the second, refined self-consistent run, so their difference is less sure.", "r²SCAN": 85.0, "PBEsol": 76.0, "LAK": 99.0, "PBEsol+SOC": 72.0}, {"member": "N at the Σ17 (530)[001] symmetric tilt boundary of Mo (bcc), 3.46 per nm²", "note": "The clean boundary has 0.86 fΩ m² in r²SCAN. In r²SCAN and PBEsol and LAK this cell or the clean one lacks the second, refined self-consistent run, so their difference is less sure.", "r²SCAN": 13.0, "PBEsol": 14.0, "LAK": 11.0}, {"member": "N at the Σ17 (530)[001] symmetric tilt boundary of W (bcc), 3.42 per nm²", "note": "The clean boundary has 1.55 fΩ m² in r²SCAN. From its start at the searched site the grains slid by 0.1 Å, and neighbours' distances changed by up to 0.7 Å. So the boundary has changed its form, and the added resistance includes that. The methods differ by more than twofold on what the guest adds, so its size is unsettled. In r²SCAN and PBEsol and LAK and PBEsol+SOC this cell or the clean one lacks the second, refined self-consistent run, so their difference is less sure. In the transmission's longer slab r²SCAN leaves a force of 0.12 eV/Å on a relaxed atom.", "r²SCAN": -1.0, "PBEsol": 1.0, "LAK": -6.0, "PBEsol+SOC": 2.0}, {"member": "N at the Σ19 (116)[1-10] symmetric tilt boundary of Mo (bcc), 3.27 per nm²", "note": "The clean boundary has 0.851 fΩ m² in r²SCAN. In r²SCAN and PBEsol and LAK this cell or the clean one lacks the second, refined self-consistent run, so their difference is less sure. An atom moved by 0.4 Å in the last relaxation, so this form differs from the bicrystal's.", "r²SCAN": 16.0, "PBEsol": 15.0, "LAK": 16.0}, {"member": "N at the Σ19 (116)[1-10] symmetric tilt boundary of W (bcc), 3.23 per nm²", "note": "The clean boundary has 1.3 fΩ m² in r²SCAN. The methods differ by more than twofold on what the guest adds, so its size is unsettled. In r²SCAN and PBEsol and LAK and PBEsol+SOC this cell or the clean one lacks the second, refined self-consistent run, so their difference is less sure. In the transmission's longer slab r²SCAN leaves a force of 0.10 eV/Å on a relaxed atom.", "r²SCAN": -9.0, "PBEsol": -7.0, "LAK": -15.0, "PBEsol+SOC": -13.0}, {"member": "N at the Σ3 (110) twist boundary of Mo (bcc), 2.37 per nm²", "note": "The clean boundary has 0.76 fΩ m² in r²SCAN. In r²SCAN and PBEsol and LAK this cell or the clean one lacks the second, refined self-consistent run, so their difference is less sure.", "r²SCAN": 21.0, "PBEsol": 18.0, "LAK": 24.0}, {"member": "N at the Σ3 (110) twist boundary of W (bcc), 2.35 per nm²", "note": "The clean boundary has 1.51 fΩ m² in r²SCAN. The methods differ by more than twofold on what the guest adds, so its size is unsettled. In r²SCAN and PBEsol and LAK and PBEsol+SOC this cell or the clean one lacks the second, refined self-consistent run, so their difference is less sure.", "r²SCAN": -3.0, "PBEsol": 2.0, "LAK": -22.0, "PBEsol+SOC": -5.0}, {"member": "N at the Σ3 (111)[1-10] symmetric tilt boundary of Ir (fcc), 3.12 per nm²", "note": "The clean boundary has 0.0979 fΩ m² in r²SCAN. In r²SCAN and PBEsol and LAK and PBEsol+SOC this cell or the clean one lacks the second, refined self-consistent run, so their difference is less sure.", "r²SCAN": 236.0, "PBEsol": 226.0, "LAK": 244.0, "PBEsol+SOC": 153.0}, {"member": "N at the Σ3 (111)[1-10] symmetric tilt boundary of Mo (bcc), 2.91 per nm²", "note": "The clean boundary has 0.784 fΩ m² in r²SCAN.", "r²SCAN": 2.0, "PBEsol": 0.0, "LAK": 5.0}, {"member": "N at the Σ3 (111)[1-10] symmetric tilt boundary of Rh (fcc), 3.2 per nm²", "note": "The clean boundary has 0.0736 fΩ m² in r²SCAN. In r²SCAN the guest hardly binds to this boundary, if at all, so it wouldn't gather there. Its site lies 3.3 Å from the plane, inside a grain. In r²SCAN and PBEsol and LAK this cell or the clean one lacks the second, refined self-consistent run, so their difference is less sure.", "r²SCAN": 161.0, "PBEsol": 151.0, "LAK": 184.0}, {"member": "N at the Σ3 (111)[1-10] symmetric tilt boundary of W (bcc), 2.87 per nm²", "note": "The clean boundary has 1.47 fΩ m² in r²SCAN. The methods differ by more than twofold on what the guest adds, so its size is unsettled. In r²SCAN and PBEsol and LAK and PBEsol+SOC this cell or the clean one lacks the second, refined self-consistent run, so their difference is less sure.", "r²SCAN": -13.0, "PBEsol": -15.0, "LAK": -12.0, "PBEsol+SOC": -4.0}, {"member": "N at the Σ3 (112)[1-10] symmetric tilt boundary of Ir (fcc), 2.76 per nm²", "note": "The clean boundary has 0.575 fΩ m² in r²SCAN. From its start at the searched site the grains slid by 0.4 Å, and neighbours' distances changed by up to 0.5 Å. So the boundary has changed its form, and the added resistance includes that. In r²SCAN and PBEsol and LAK and PBEsol+SOC this cell or the clean one lacks the second, refined self-consistent run, so their difference is less sure.", "r²SCAN": -7.0, "PBEsol": -7.0, "LAK": -6.0, "PBEsol+SOC": -6.0}, {"member": "N at the Σ3 (112)[1-10] symmetric tilt boundary of Mo (bcc), 2.74 per nm²", "note": "The clean boundary has 0.653 fΩ m² in r²SCAN. In the transmission's longer slab r²SCAN leaves a force of 0.13 eV/Å on a relaxed atom.", "r²SCAN": 22.0, "PBEsol": 19.0, "LAK": 27.0}, {"member": "N at the Σ3 (112)[1-10] symmetric tilt boundary of Rh (fcc), 2.83 per nm²", "note": "The clean boundary has 0.368 fΩ m² in r²SCAN. From its start at the searched site the grains slid by 0.5 Å, and neighbours' distances changed by up to 0.6 Å. So the boundary has changed its form, and the added resistance includes that. The methods differ by more than twofold on what the guest adds, so its size is unsettled. In r²SCAN and PBEsol and LAK this cell or the clean one lacks the second, refined self-consistent run, so their difference is less sure.", "r²SCAN": 8.0, "PBEsol": 3.0, "LAK": 13.0}, {"member": "N at the Σ3 (112)[1-10] symmetric tilt boundary of W (bcc), 2.71 per nm²", "note": "The clean boundary has 0.995 fΩ m² in r²SCAN. In r²SCAN and PBEsol and LAK and PBEsol+SOC this cell or the clean one lacks the second, refined self-consistent run, so their difference is less sure. In the transmission's longer slab r²SCAN leaves a force of 0.10 eV/Å on a relaxed atom.", "r²SCAN": 17.0, "PBEsol": 14.0, "LAK": 17.0, "PBEsol+SOC": 11.0}, {"member": "N at the Σ5 (001) twist boundary of Ir (fcc), 2.71 per nm²", "note": "The clean boundary has 0.604 fΩ m² in r²SCAN. In r²SCAN and PBEsol and LAK and PBEsol+SOC this cell or the clean one lacks the second, refined self-consistent run, so their difference is less sure.", "r²SCAN": -6.0, "PBEsol": -7.0, "LAK": -5.0, "PBEsol+SOC": -4.0}, {"member": "N at the Σ5 (001) twist boundary of Mo (bcc), 2.01 per nm²", "note": "The clean boundary has 1.12 fΩ m² in r²SCAN. In r²SCAN and PBEsol and LAK this cell or the clean one lacks the second, refined self-consistent run, so their difference is less sure. In the transmission's longer slab r²SCAN leaves a force of 0.11 eV/Å on a relaxed atom.", "r²SCAN": 20.0, "PBEsol": 17.0, "LAK": 22.0}, {"member": "N at the Σ5 (001) twist boundary of Rh (fcc), 2.77 per nm²", "note": "The clean boundary has 0.398 fΩ m² in r²SCAN. In r²SCAN and PBEsol and LAK this cell or the clean one lacks the second, refined self-consistent run, so their difference is less sure.", "r²SCAN": 3.0, "PBEsol": 0.0, "LAK": 5.0}, {"member": "N at the Σ5 (210)[001] symmetric tilt boundary of Ir (fcc), 3.03 per nm²", "note": "The clean boundary has 0.458 fΩ m² in r²SCAN. From its start at the searched site the grains slid by 0.6 Å, and neighbours' distances changed by up to 0.7 Å. So the boundary has changed its form, and the added resistance includes that. In PBEsol+SOC this cell or the clean one lacks the second, refined self-consistent run, so their difference is less sure.", "r²SCAN": 39.0, "PBEsol": 37.0, "LAK": 38.0, "PBEsol+SOC": 34.0}, {"member": "N at the Σ5 (210)[001] symmetric tilt boundary of Mo (bcc), 1.13 per nm²", "note": "The clean boundary has 0.946 fΩ m² in r²SCAN. In r²SCAN and PBEsol and LAK this cell or the clean one lacks the second, refined self-consistent run, so their difference is less sure.", "r²SCAN": 5.0, "PBEsol": 3.0, "LAK": 7.0}, {"member": "N at the Σ5 (210)[001] symmetric tilt boundary of Rh (fcc), 3.1 per nm²", "note": "The clean boundary has 0.309 fΩ m² in r²SCAN. In the transmission's longer slab r²SCAN leaves a force of 0.11 eV/Å on a relaxed atom.", "r²SCAN": 29.0, "PBEsol": 28.0, "LAK": 29.0}, {"member": "N at the Σ5 (210)[001] symmetric tilt boundary of W (bcc), 1.11 per nm²", "note": "The clean boundary has 1.42 fΩ m² in r²SCAN. The methods differ by more than twofold on what the guest adds, so its size is unsettled. In r²SCAN and PBEsol and LAK and PBEsol+SOC this cell or the clean one lacks the second, refined self-consistent run, so their difference is less sure. In the transmission's longer slab r²SCAN leaves a force of 0.14 eV/Å on a relaxed atom.", "r²SCAN": -2.0, "PBEsol": -3.0, "LAK": 4.0, "PBEsol+SOC": -2.0}, {"member": "N at the Σ5 (310)[001] symmetric tilt boundary of Ir (fcc), 4.28 per nm²", "note": "The clean boundary has 0.789 fΩ m² in r²SCAN. From its start at the searched site the grains slid by 0.5 Å, and neighbours' distances changed by up to 0.4 Å. So the boundary has changed its form, and the added resistance includes that. The methods differ by more than twofold on what the guest adds, so its size is unsettled. In r²SCAN and PBEsol and LAK and PBEsol+SOC this cell or the clean one lacks the second, refined self-consistent run, so their difference is less sure. In the transmission's longer slab r²SCAN leaves a force of 0.10 eV/Å on a relaxed atom.", "r²SCAN": -2.0, "PBEsol": -5.0, "LAK": 0.0, "PBEsol+SOC": -7.0}, {"member": "N at the Σ5 (310)[001] symmetric tilt boundary of Mo (bcc), 3.19 per nm²", "note": "The clean boundary has 0.666 fΩ m² in r²SCAN.", "r²SCAN": 50.0, "PBEsol": 51.0, "LAK": 48.0}, {"member": "N at the Σ5 (310)[001] symmetric tilt boundary of Rh (fcc), 4.38 per nm²", "note": "The clean boundary has 0.525 fΩ m² in r²SCAN. In r²SCAN and PBEsol and LAK this cell or the clean one lacks the second, refined self-consistent run, so their difference is less sure. In the transmission's longer slab r²SCAN leaves a force of 0.13 eV/Å on a relaxed atom.", "r²SCAN": 19.0, "PBEsol": 16.0, "LAK": 21.0}, {"member": "N at the Σ5 (310)[001] symmetric tilt boundary of W (bcc), 3.15 per nm²", "note": "The clean boundary has 1.13 fΩ m² in r²SCAN. From its start at the searched site the grains slid by 0.6 Å, and neighbours' distances changed by up to 0.2 Å. So the boundary has changed its form, and the added resistance includes that. In r²SCAN and PBEsol and LAK and PBEsol+SOC this cell or the clean one lacks the second, refined self-consistent run, so their difference is less sure.", "r²SCAN": 8.0, "PBEsol": 12.0, "LAK": 7.0, "PBEsol+SOC": 11.0}, {"member": "N at the Σ7 (0001) twist boundary of Ru (hcp), 2.26 per nm²", "note": "The clean boundary has 0.627 fΩ m² in r²SCAN. From its start at the searched site the grains slid by 0.6 Å, and neighbours' distances changed by up to 0.6 Å. So the boundary has changed its form, and the added resistance includes that. In r²SCAN and PBEsol and LAK this cell or the clean one lacks the second, refined self-consistent run, so their difference is less sure.", "r²SCAN": -7.0, "PBEsol": -5.0, "LAK": -7.0}, {"member": "N at the Σ7 (21-30)[0001] symmetric tilt boundary of Ru (hcp), 3.28 per nm²", "note": "The clean boundary has 0.576 fΩ m² in r²SCAN.", "r²SCAN": 22.0, "PBEsol": 22.0, "LAK": 21.0}, {"member": "N at the Σ7 (321)[-111] symmetric tilt boundary of Ir (fcc), 3.62 per nm²", "note": "The clean boundary has 0.755 fΩ m² in r²SCAN. In r²SCAN and PBEsol and LAK and PBEsol+SOC this cell or the clean one lacks the second, refined self-consistent run, so their difference is less sure.", "r²SCAN": -8.0, "PBEsol": -8.0, "LAK": -10.0, "PBEsol+SOC": -5.0}, {"member": "N at the Σ7 (321)[-111] symmetric tilt boundary of Mo (bcc), 2.69 per nm²", "note": "The clean boundary has 0.767 fΩ m² in r²SCAN. In r²SCAN and PBEsol and LAK this cell or the clean one lacks the second, refined self-consistent run, so their difference is less sure. In the transmission's longer slab r²SCAN leaves a force of 0.12 eV/Å on a relaxed atom.", "r²SCAN": 17.0, "PBEsol": 15.0, "LAK": 18.0}, {"member": "N at the Σ7 (321)[-111] symmetric tilt boundary of Rh (fcc), 3.7 per nm²", "note": "The clean boundary has 0.503 fΩ m² in r²SCAN. In r²SCAN and PBEsol and LAK this cell or the clean one lacks the second, refined self-consistent run, so their difference is less sure.", "r²SCAN": 2.0, "PBEsol": 3.0, "LAK": 2.0}, {"member": "N at the Σ7 (321)[-111] symmetric tilt boundary of W (bcc), 2.66 per nm²", "note": "The clean boundary has 1.17 fΩ m² in r²SCAN. In r²SCAN and PBEsol and LAK and PBEsol+SOC this cell or the clean one lacks the second, refined self-consistent run, so their difference is less sure. In the transmission's longer slab r²SCAN leaves a force of 0.11 eV/Å on a relaxed atom.", "r²SCAN": 21.0, "PBEsol": 19.0, "LAK": 19.0, "PBEsol+SOC": 20.0}, {"member": "N at the Σ9 (114)[1-10] symmetric tilt boundary of Ir (fcc), 3.19 per nm²", "note": "The clean boundary has 0.55 fΩ m² in r²SCAN. Few or none of the search's random starts led straight to this form, so a lower one may well exist. In r²SCAN and PBEsol and LAK and PBEsol+SOC this cell or the clean one lacks the second, refined self-consistent run, so their difference is less sure.", "r²SCAN": 11.0, "PBEsol": 10.0, "LAK": 12.0, "PBEsol+SOC": 10.0}, {"member": "N at the Σ9 (114)[1-10] symmetric tilt boundary of Mo (bcc), 2.37 per nm²", "note": "The clean boundary has 0.891 fΩ m² in r²SCAN. In LAK: the program didn't reach its target for the k-points.", "r²SCAN": 9.0, "PBEsol": 9.0, "LAK": 9.0}, {"member": "N at the Σ9 (114)[1-10] symmetric tilt boundary of Rh (fcc), 3.26 per nm²", "note": "The clean boundary has 0.41 fΩ m² in r²SCAN. In r²SCAN and PBEsol and LAK this cell or the clean one lacks the second, refined self-consistent run, so their difference is less sure.", "r²SCAN": 40.0, "PBEsol": 40.0, "LAK": 39.0}, {"member": "N at the Σ9 (114)[1-10] symmetric tilt boundary of W (bcc), 2.35 per nm²", "note": "The clean boundary has 1.32 fΩ m² in r²SCAN. The methods differ by more than twofold on what the guest adds, so its size is unsettled. In r²SCAN and PBEsol and LAK and PBEsol+SOC this cell or the clean one lacks the second, refined self-consistent run, so their difference is less sure. In the transmission's longer slab r²SCAN leaves a force of 0.10 eV/Å on a relaxed atom.", "r²SCAN": 11.0, "PBEsol": 10.0, "LAK": 8.0, "PBEsol+SOC": 2.0}, {"member": "N at the Σ9 (221)[1-10] symmetric tilt boundary of Ir (fcc), 2.25 per nm²", "note": "The clean boundary has 0.634 fΩ m² in r²SCAN. In r²SCAN and PBEsol and LAK and PBEsol+SOC this cell or the clean one lacks the second, refined self-consistent run, so their difference is less sure.", "r²SCAN": 8.0, "PBEsol": 8.0, "LAK": 8.0, "PBEsol+SOC": 5.0}, {"member": "N at the Σ9 (221)[1-10] symmetric tilt boundary of Mo (bcc), 3.36 per nm²", "note": "The clean boundary has 0.894 fΩ m² in r²SCAN. In r²SCAN and PBEsol and LAK this cell or the clean one lacks the second, refined self-consistent run, so their difference is less sure. In the transmission's longer slab r²SCAN leaves a force of 0.12 eV/Å on a relaxed atom.", "r²SCAN": 26.0, "PBEsol": 26.0, "LAK": 28.0}, {"member": "N at the Σ9 (221)[1-10] symmetric tilt boundary of Rh (fcc), 2.31 per nm²", "note": "The clean boundary has 0.404 fΩ m² in r²SCAN. In r²SCAN and PBEsol and LAK this cell or the clean one lacks the second, refined self-consistent run, so their difference is less sure.", "r²SCAN": 16.0, "PBEsol": 16.0, "LAK": 17.0}], "agreement": {"margin": 3.0, "all methods": {"on_each_member's_sign": {"agree": 88, "disagree": 0, "too_close_to_tell": 13}, "on_each_pair's_order": {"agree": 4557, "disagree": 41, "too_close_to_tell": 452}}, "PBEsol against r²SCAN": {"on_each_member's_sign": {"agree": 89, "disagree": 0, "too_close_to_tell": 12}, "on_each_pair's_order": {"agree": 4659, "disagree": 5, "too_close_to_tell": 386}, "mean_difference": -3.09, "mean_absolute_difference_as_percent_of_the_mean_size": 4.5, "mean_absolute_difference_in_changes_between_members_as_percent_of_their_mean_size": 4.9}, "LAK against r²SCAN": {"on_each_member's_sign": {"agree": 91, "disagree": 0, "too_close_to_tell": 10}, "on_each_pair's_order": {"agree": 4673, "disagree": 10, "too_close_to_tell": 367}, "mean_difference": 0.188, "mean_absolute_difference_as_percent_of_the_mean_size": 3.2, "mean_absolute_difference_in_changes_between_members_as_percent_of_their_mean_size": 3.3}, "PBEsol+SOC against r²SCAN": {"on_each_member's_sign": {"agree": 14, "disagree": 0, "too_close_to_tell": 5}, "on_each_pair's_order": {"agree": 133, "disagree": 1, "too_close_to_tell": 37}, "mean_difference": -6.26, "mean_absolute_difference_as_percent_of_the_mean_size": 31.2, "mean_absolute_difference_in_changes_between_members_as_percent_of_their_mean_size": 31.2}}}]}